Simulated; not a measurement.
{"series": "XPS shifts: added H atoms in amorphous In–Ga–Zn oxide (In:Ga:Zn = 4:2:3)", "what_changes": "the site", "about": "These values are gathered from the members' own records, and the series may have further members that aren't given here. A pair of members is compared in the methods that have both. The methods disagree on it if two put it in opposite orders, each by more than any stated margin, and it's otherwise too close to tell if one is within that margin. Signs are counted likewise. A percentage is null where the mean size is within the margin. Agreement between methods doesn't show that they're right.", "quantities": [{"quantity": "the change from the perfect film in the mean initial-state shift of the O within 4 Å of the defect at charge −1, in eV", "methods_and_checks": ["Plane-wave PAW DFT in VASP 6.6.1, with the potentials In_d, Ga_d_GW, Zn, O and H, at 450 eV, in a periodic amorphous cell of about 72 metal atoms, made self-consistent at the one k-point (¼, ¼, ¼). Each run begins with a rough one in PBEsol, which in a charged cell gives a BRMIX warning, as it starts from neutral atoms. Every run is a single point at a structure that r²SCAN relaxed in our DFT code, in a cell that a learned potential had quenched. A defect's structure is a minimum from a search about one site. It needn't be the lowest there, nor its charge the stable one. The cell has one defect for about 100 O, and a uniform background cancels any charge. Its O are matched to the perfect film's by the least movement, which also names any vacant site, and a distance from the defect is from the nearest of that site and its H. r²SCAN and LAK are meta-GGAs, and HSE06 is a screened hybrid. A shift is a core electron's binding energy, as XPS sees it, less its element's mean in the perfect cell. An initial-state shift has no hole, and is that of the depth of r²SCAN's 1s level, for the metals too. A shift with the hole comes from the cost in total energy of taking an electron from one atom's O 1s, In 3d, Ga 2p or Zn 2p shell and out of the cell, while the valence electrons relax, without spin, and the atoms and the other core electrons are held. That cost less the 1s level's depth is set against its mean over eight O, or two atoms of that metal, drawn at random from the perfect cell, and the difference is added to the initial-state shift. A defect's cell is aligned with the perfect one on the levels of the half of the atoms that lie furthest from the defect. The atoms described are any hydroxyl's O, the nearest metal to any H on metal and, where electrons are trapped, the nearby metal or pair of metals whose spheres gain most s electrons in r²SCAN. Beside an H, those must also match the metals that hold the electrons in our DFT code. If that leaves no O or no metal, the most changed one is added, which is that within 4 Å whose 1s level the defect moves most, up or down. In, Ga and Zn count as bonded to O within 2.65, 2.35 and 2.5 Å, and to H within 2.45, 2.2 and 2.25, and H to O within 1.3. An initial-state shift can have the wrong sign beside a defect: in our first 450 or so defects, r²SCAN's hole added 0.4 to 1.0 eV at a hydroxyl, and took 0.3 to 1.0 eV from a metal with trapped electrons, 0.2 ± 0.1 from a hydride's metal and 0.1 ± 0.2 from an O beside a vacancy. Beside a charged defect that was alone, with no free carriers, the shifts would be roughly 0.2 eV higher for each positive charge and lower for each negative one, which can be 100% of them, and that isn't added. The few drawn atoms leave the zero of the shifts with a hole unsure by about 0.04 eV, or 8% of a shift of 0.5 eV. In five defects' cells, a cutoff of 600 eV or four k-points moved r²SCAN's shifts by at most 0.01 eV, or 2% of their mean size. Between gases, such shifts were within about 5% of those of PySCF with all electrons, though each metal had only two or three gases. No larger cell was tried, and no second code has repeated a film. Against hydroxyls' measured O 1s shifts in eight crystalline hydroxides and oxyhydroxides, r²SCAN's were 14% (0.16 eV) off on average, mostly too small, which passes our bar of 25%. LAK's and HSE06's were 12% off. In amorphous InGaZnO₄, ZnGa₂O₄ and ZnAl₂O₄, seven separations of O 1s from a metal's line, less the same in that metal's own oxide, were 92% (0.23 eV) off in r²SCAN, which misses that bar, though the sources themselves scatter by 0.1 to 0.3 eV. The shifts of metal–metal bonds in GaSe and InSe had the right sign and were 33% too small, but are too few for a test. No shift at a vacancy or a hydride was checked."], "members": [{"member": "cell 1, site 120", "note": "Its form is of a sort that usually isn't the lowest at this charge.", "r²SCAN": 0.07}, {"member": "cell 1, site 121", "note": "Its form is of a sort that usually isn't the lowest at this charge.", "r²SCAN": -0.2}, {"member": "cell 1, site 167", "note": "Its form is of a sort that usually isn't the lowest at this charge.", "r²SCAN": -0.23}, {"member": "cell 1, site 87", "note": "Its form is of a sort that usually isn't the lowest at this charge."}, {"member": "cell 2, site 107", "note": "Its form leaves a lasting rearrangement of the film. Its form is of a sort that usually isn't the lowest at this charge.", "r²SCAN": -0.19}, {"member": "cell 2, site 113", "note": "Its form is of a sort that usually isn't the lowest at this charge.", "r²SCAN": -0.11}, {"member": "cell 2, site 73", "note": "Its form is of a sort that usually isn't the lowest at this charge.", "r²SCAN": -0.22}, {"member": "cell 2, site 78", "note": "Its form is of a sort that usually isn't the lowest at this charge.", "r²SCAN": -0.1}, {"member": "cell 3, site 123", "note": "Its form is of a sort that usually isn't the lowest at this charge.", "r²SCAN": -0.17}, {"member": "cell 3, site 147", "note": "Its form leaves a lasting rearrangement of the film. Its form is of a sort that usually isn't the lowest at this charge.", "r²SCAN": -0.09}, {"member": "cell 3, site 149", "note": "Its form leaves a lasting rearrangement of the film. Its form is of a sort that usually isn't the lowest at this charge.", "r²SCAN": -0.09}, {"member": "cell 3, site 76", "note": "Its form is of a sort that usually isn't the lowest at this charge."}, {"member": "cell 4, site 127", "note": "Its form is of a sort that usually isn't the lowest at this charge.", "r²SCAN": -0.16}, {"member": "cell 4, site 132", "note": "Its form leaves a lasting rearrangement of the film. Its form is of a sort that usually isn't the lowest at this charge.", "r²SCAN": 0.01}, {"member": "cell 4, site 166", "note": "Its form is of a sort that usually isn't the lowest at this charge.", "r²SCAN": -0.04}, {"member": "cell 4, site 80", "note": "Its form is of a sort that usually isn't the lowest at this charge."}, {"member": "cell 5, site 151", "note": "Its form is of a sort that usually isn't the lowest at this charge.", "r²SCAN": -0.15}, {"member": "cell 5, site 72", "note": "Its form is of a sort that usually isn't the lowest at this charge.", "r²SCAN": -0.17}, {"member": "cell 5, site 95", "note": "Its form is of a sort that usually isn't the lowest at this charge.", "r²SCAN": -0.11}, {"member": "cell 5, site 96", "note": "Its form is of a sort that usually isn't the lowest at this charge.", "r²SCAN": -0.26}, {"member": "cell 6, site 136", "note": "Its form leaves a lasting rearrangement of the film. Its form is of a sort that usually isn't the lowest at this charge.", "r²SCAN": -0.03}, {"member": "cell 6, site 152", "note": "Its form leaves a lasting rearrangement of the film. Its form is of a sort that usually isn't the lowest at this charge.", "r²SCAN": -0.16}, {"member": "cell 6, site 86", "note": "Its form leaves a lasting rearrangement of the film. Its form is of a sort that usually isn't the lowest at this charge."}, {"member": "cell 6, site 97", "note": "Its form is of a sort that usually isn't the lowest at this charge.", "r²SCAN": -0.13}]}, {"quantity": "the change from the perfect film in the number of the cell's O with an initial-state shift of over +0.8 eV at charge −1", "methods_and_checks": ["Plane-wave PAW DFT in VASP 6.6.1, with the potentials In_d, Ga_d_GW, Zn, O and H, at 450 eV, in a periodic amorphous cell of about 72 metal atoms, made self-consistent at the one k-point (¼, ¼, ¼). Each run begins with a rough one in PBEsol, which in a charged cell gives a BRMIX warning, as it starts from neutral atoms. Every run is a single point at a structure that r²SCAN relaxed in our DFT code, in a cell that a learned potential had quenched. A defect's structure is a minimum from a search about one site. It needn't be the lowest there, nor its charge the stable one. The cell has one defect for about 100 O, and a uniform background cancels any charge. Its O are matched to the perfect film's by the least movement, which also names any vacant site, and a distance from the defect is from the nearest of that site and its H. r²SCAN and LAK are meta-GGAs, and HSE06 is a screened hybrid. A shift is a core electron's binding energy, as XPS sees it, less its element's mean in the perfect cell. An initial-state shift has no hole, and is that of the depth of r²SCAN's 1s level, for the metals too. A shift with the hole comes from the cost in total energy of taking an electron from one atom's O 1s, In 3d, Ga 2p or Zn 2p shell and out of the cell, while the valence electrons relax, without spin, and the atoms and the other core electrons are held. That cost less the 1s level's depth is set against its mean over eight O, or two atoms of that metal, drawn at random from the perfect cell, and the difference is added to the initial-state shift. A defect's cell is aligned with the perfect one on the levels of the half of the atoms that lie furthest from the defect. The atoms described are any hydroxyl's O, the nearest metal to any H on metal and, where electrons are trapped, the nearby metal or pair of metals whose spheres gain most s electrons in r²SCAN. Beside an H, those must also match the metals that hold the electrons in our DFT code. If that leaves no O or no metal, the most changed one is added, which is that within 4 Å whose 1s level the defect moves most, up or down. In, Ga and Zn count as bonded to O within 2.65, 2.35 and 2.5 Å, and to H within 2.45, 2.2 and 2.25, and H to O within 1.3. An initial-state shift can have the wrong sign beside a defect: in our first 450 or so defects, r²SCAN's hole added 0.4 to 1.0 eV at a hydroxyl, and took 0.3 to 1.0 eV from a metal with trapped electrons, 0.2 ± 0.1 from a hydride's metal and 0.1 ± 0.2 from an O beside a vacancy. Beside a charged defect that was alone, with no free carriers, the shifts would be roughly 0.2 eV higher for each positive charge and lower for each negative one, which can be 100% of them, and that isn't added. The few drawn atoms leave the zero of the shifts with a hole unsure by about 0.04 eV, or 8% of a shift of 0.5 eV. In five defects' cells, a cutoff of 600 eV or four k-points moved r²SCAN's shifts by at most 0.01 eV, or 2% of their mean size. Between gases, such shifts were within about 5% of those of PySCF with all electrons, though each metal had only two or three gases. No larger cell was tried, and no second code has repeated a film. Against hydroxyls' measured O 1s shifts in eight crystalline hydroxides and oxyhydroxides, r²SCAN's were 14% (0.16 eV) off on average, mostly too small, which passes our bar of 25%. LAK's and HSE06's were 12% off. In amorphous InGaZnO₄, ZnGa₂O₄ and ZnAl₂O₄, seven separations of O 1s from a metal's line, less the same in that metal's own oxide, were 92% (0.23 eV) off in r²SCAN, which misses that bar, though the sources themselves scatter by 0.1 to 0.3 eV. The shifts of metal–metal bonds in GaSe and InSe had the right sign and were 33% too small, but are too few for a test. No shift at a vacancy or a hydride was checked."], "members": [{"member": "cell 1, site 120", "note": "Its form is of a sort that usually isn't the lowest at this charge.", "r²SCAN": 0.0}, {"member": "cell 1, site 121", "note": "Its form is of a sort that usually isn't the lowest at this charge.", "r²SCAN": 0.0}, {"member": "cell 1, site 167", "note": "Its form is of a sort that usually isn't the lowest at this charge.", "r²SCAN": 0.0}, {"member": "cell 1, site 87", "note": "Its form is of a sort that usually isn't the lowest at this charge.", "r²SCAN": 0.0}, {"member": "cell 2, site 107", "note": "Its form leaves a lasting rearrangement of the film. Its form is of a sort that usually isn't the lowest at this charge.", "r²SCAN": -1.0}, {"member": "cell 2, site 113", "note": "Its form is of a sort that usually isn't the lowest at this charge.", "r²SCAN": 1.0}, {"member": "cell 2, site 73", "note": "Its form is of a sort that usually isn't the lowest at this charge.", "r²SCAN": 0.0}, {"member": "cell 2, site 78", "note": "Its form is of a sort that usually isn't the lowest at this charge.", "r²SCAN": 0.0}, {"member": "cell 3, site 123", "note": "Its form is of a sort that usually isn't the lowest at this charge.", "r²SCAN": 0.0}, {"member": "cell 3, site 147", "note": "Its form leaves a lasting rearrangement of the film. Its form is of a sort that usually isn't the lowest at this charge.", "r²SCAN": -1.0}, {"member": "cell 3, site 149", "note": "Its form leaves a lasting rearrangement of the film. Its form is of a sort that usually isn't the lowest at this charge.", "r²SCAN": 0.0}, {"member": "cell 3, site 76", "note": "Its form is of a sort that usually isn't the lowest at this charge.", "r²SCAN": 0.0}, {"member": "cell 4, site 127", "note": "Its form is of a sort that usually isn't the lowest at this charge.", "r²SCAN": -2.0}, {"member": "cell 4, site 132", "note": "Its form leaves a lasting rearrangement of the film. Its form is of a sort that usually isn't the lowest at this charge.", "r²SCAN": 0.0}, {"member": "cell 4, site 166", "note": "Its form is of a sort that usually isn't the lowest at this charge.", "r²SCAN": 0.0}, {"member": "cell 4, site 80", "note": "Its form is of a sort that usually isn't the lowest at this charge.", "r²SCAN": 0.0}, {"member": "cell 5, site 151", "note": "Its form is of a sort that usually isn't the lowest at this charge.", "r²SCAN": -1.0}, {"member": "cell 5, site 72", "note": "Its form is of a sort that usually isn't the lowest at this charge.", "r²SCAN": -2.0}, {"member": "cell 5, site 95", "note": "Its form is of a sort that usually isn't the lowest at this charge.", "r²SCAN": -2.0}, {"member": "cell 5, site 96", "note": "Its form is of a sort that usually isn't the lowest at this charge.", "r²SCAN": -2.0}, {"member": "cell 6, site 136", "note": "Its form leaves a lasting rearrangement of the film. Its form is of a sort that usually isn't the lowest at this charge.", "r²SCAN": 0.0}, {"member": "cell 6, site 152", "note": "Its form leaves a lasting rearrangement of the film. Its form is of a sort that usually isn't the lowest at this charge.", "r²SCAN": 0.0}, {"member": "cell 6, site 86", "note": "Its form leaves a lasting rearrangement of the film. Its form is of a sort that usually isn't the lowest at this charge.", "r²SCAN": 0.0}, {"member": "cell 6, site 97", "note": "Its form is of a sort that usually isn't the lowest at this charge.", "r²SCAN": 0.0}]}, {"quantity": "the change from the perfect film in the mean initial-state shift of the O other than a hydroxyl's within 4 Å of the defect at charge −1 (with two electrons trapped on metals), in eV", "methods_and_checks": ["Plane-wave PAW DFT in VASP 6.6.1, with the potentials In_d, Ga_d_GW, Zn, O and H, at 450 eV, in a periodic amorphous cell of about 72 metal atoms, made self-consistent at the one k-point (¼, ¼, ¼). Each run begins with a rough one in PBEsol, which in a charged cell gives a BRMIX warning, as it starts from neutral atoms. Every run is a single point at a structure that r²SCAN relaxed in our DFT code, in a cell that a learned potential had quenched. A defect's structure is a minimum from a search about one site. It needn't be the lowest there, nor its charge the stable one. The cell has one defect for about 100 O, and a uniform background cancels any charge. Its O are matched to the perfect film's by the least movement, which also names any vacant site, and a distance from the defect is from the nearest of that site and its H. r²SCAN and LAK are meta-GGAs, and HSE06 is a screened hybrid. A shift is a core electron's binding energy, as XPS sees it, less its element's mean in the perfect cell. An initial-state shift has no hole, and is that of the depth of r²SCAN's 1s level, for the metals too. A shift with the hole comes from the cost in total energy of taking an electron from one atom's O 1s, In 3d, Ga 2p or Zn 2p shell and out of the cell, while the valence electrons relax, without spin, and the atoms and the other core electrons are held. That cost less the 1s level's depth is set against its mean over eight O, or two atoms of that metal, drawn at random from the perfect cell, and the difference is added to the initial-state shift. A defect's cell is aligned with the perfect one on the levels of the half of the atoms that lie furthest from the defect. The atoms described are any hydroxyl's O, the nearest metal to any H on metal and, where electrons are trapped, the nearby metal or pair of metals whose spheres gain most s electrons in r²SCAN. Beside an H, those must also match the metals that hold the electrons in our DFT code. If that leaves no O or no metal, the most changed one is added, which is that within 4 Å whose 1s level the defect moves most, up or down. In, Ga and Zn count as bonded to O within 2.65, 2.35 and 2.5 Å, and to H within 2.45, 2.2 and 2.25, and H to O within 1.3. An initial-state shift can have the wrong sign beside a defect: in our first 450 or so defects, r²SCAN's hole added 0.4 to 1.0 eV at a hydroxyl, and took 0.3 to 1.0 eV from a metal with trapped electrons, 0.2 ± 0.1 from a hydride's metal and 0.1 ± 0.2 from an O beside a vacancy. Beside a charged defect that was alone, with no free carriers, the shifts would be roughly 0.2 eV higher for each positive charge and lower for each negative one, which can be 100% of them, and that isn't added. The few drawn atoms leave the zero of the shifts with a hole unsure by about 0.04 eV, or 8% of a shift of 0.5 eV. In five defects' cells, a cutoff of 600 eV or four k-points moved r²SCAN's shifts by at most 0.01 eV, or 2% of their mean size. Between gases, such shifts were within about 5% of those of PySCF with all electrons, though each metal had only two or three gases. No larger cell was tried, and no second code has repeated a film. Against hydroxyls' measured O 1s shifts in eight crystalline hydroxides and oxyhydroxides, r²SCAN's were 14% (0.16 eV) off on average, mostly too small, which passes our bar of 25%. LAK's and HSE06's were 12% off. In amorphous InGaZnO₄, ZnGa₂O₄ and ZnAl₂O₄, seven separations of O 1s from a metal's line, less the same in that metal's own oxide, were 92% (0.23 eV) off in r²SCAN, which misses that bar, though the sources themselves scatter by 0.1 to 0.3 eV. The shifts of metal–metal bonds in GaSe and InSe had the right sign and were 33% too small, but are too few for a test. No shift at a vacancy or a hydride was checked."], "members": [{"member": "cell 1, site 120", "note": "Its form is shallow in r²SCAN, and may ionise in a larger cell. Its form is of a sort that in HSE06 is almost never as stable as charge +1, except in Ga-rich films with no In.", "r²SCAN": -0.03}, {"member": "cell 1, site 121", "note": "Its form is of a sort that in HSE06 is almost never as stable as charge +1, except in Ga-rich films with no In.", "r²SCAN": 0.02}, {"member": "cell 1, site 167", "note": "Its form is shallow in r²SCAN, and may ionise in a larger cell. Its form leaves a lasting rearrangement of the film. Its form is of a sort that in HSE06 is almost never as stable as charge +1, except in Ga-rich films with no In.", "r²SCAN": -0.07}, {"member": "cell 1, site 87", "note": "Its form is shallow in r²SCAN, and may ionise in a larger cell. Its form leaves a lasting rearrangement of the film. Its form is of a sort that in HSE06 is almost never as stable as charge +1, except in Ga-rich films with no In.", "r²SCAN": 0.13}, {"member": "cell 2, site 107", "note": "Its form is shallow in r²SCAN, and may ionise in a larger cell. Its form is of a sort that in HSE06 is almost never as stable as charge +1, except in Ga-rich films with no In.", "r²SCAN": -0.03}, {"member": "cell 2, site 113", "note": "Its form is of a sort that in HSE06 is almost never as stable as charge +1, except in Ga-rich films with no In."}, {"member": "cell 2, site 73", "note": "Its form is shallow in r²SCAN, and may ionise in a larger cell. Its form leaves a lasting rearrangement of the film. Its form is of a sort that in HSE06 is almost never as stable as charge +1, except in Ga-rich films with no In.", "r²SCAN": -0.08}, {"member": "cell 2, site 78", "note": "Its form is shallow in r²SCAN, and may ionise in a larger cell. Its form leaves a lasting rearrangement of the film. Its form is of a sort that in HSE06 is almost never as stable as charge +1, except in Ga-rich films with no In.", "r²SCAN": -0.17}, {"member": "cell 3, site 123", "note": "Its form is shallow in r²SCAN, and may ionise in a larger cell. Its form leaves a lasting rearrangement of the film. Its form is of a sort that in HSE06 is almost never as stable as charge +1, except in Ga-rich films with no In."}, {"member": "cell 3, site 147", "note": "Its form is shallow in r²SCAN, and may ionise in a larger cell. Its form is of a sort that in HSE06 is almost never as stable as charge +1, except in Ga-rich films with no In.", "r²SCAN": -0.01}, {"member": "cell 3, site 149", "note": "Its form is shallow in r²SCAN, and may ionise in a larger cell. Its form is of a sort that in HSE06 is almost never as stable as charge +1, except in Ga-rich films with no In.", "r²SCAN": -0.13}, {"member": "cell 3, site 76", "note": "Its form is shallow in r²SCAN, and may ionise in a larger cell. Its form lies over another that a wider search found at its site. Its form is of a sort that in HSE06 is almost never as stable as charge +1, except in Ga-rich films with no In.", "r²SCAN": -0.07}, {"member": "cell 4, site 127", "note": "Its form is shallow in r²SCAN, and may ionise in a larger cell. Its form is of a sort that in HSE06 is almost never as stable as charge +1, except in Ga-rich films with no In."}, {"member": "cell 4, site 132", "note": "Its form is shallow in r²SCAN, and may ionise in a larger cell. Its form is of a sort that in HSE06 is almost never as stable as charge +1, except in Ga-rich films with no In.", "r²SCAN": -0.2}, {"member": "cell 4, site 166", "note": "Its form leaves a lasting rearrangement of the film. Its form is of a sort that in HSE06 is almost never as stable as charge +1, except in Ga-rich films with no In.", "r²SCAN": -0.21}, {"member": "cell 4, site 80", "note": "Its form is shallow in r²SCAN, and may ionise in a larger cell. Its form is of a sort that in HSE06 is almost never as stable as charge +1, except in Ga-rich films with no In.", "r²SCAN": 0.1}, {"member": "cell 5, site 151", "note": "Its form is shallow in r²SCAN, and may ionise in a larger cell. Its form is of a sort that in HSE06 is almost never as stable as charge +1, except in Ga-rich films with no In.", "r²SCAN": -0.19}, {"member": "cell 5, site 72", "note": "Its form is shallow in r²SCAN, and may ionise in a larger cell. Its form leaves a lasting rearrangement of the film. Its form is of a sort that in HSE06 is almost never as stable as charge +1, except in Ga-rich films with no In.", "r²SCAN": -0.22}, {"member": "cell 5, site 95", "note": "Its form lies over another that a wider search found at its site. Its form is of a sort that in HSE06 is almost never as stable as charge +1, except in Ga-rich films with no In.", "r²SCAN": 0.07}, {"member": "cell 5, site 96", "note": "Its form is of a sort that in HSE06 is almost never as stable as charge +1, except in Ga-rich films with no In.", "r²SCAN": -0.19}, {"member": "cell 6, site 136", "note": "Its form is shallow in r²SCAN, and may ionise in a larger cell. Its form leaves a lasting rearrangement of the film. Its form is of a sort that in HSE06 is almost never as stable as charge +1, except in Ga-rich films with no In.", "r²SCAN": 0.04}, {"member": "cell 6, site 152", "note": "Its form leaves a lasting rearrangement of the film. Its form is of a sort that in HSE06 is almost never as stable as charge +1, except in Ga-rich films with no In.", "r²SCAN": 0.07}, {"member": "cell 6, site 86", "note": "Its form leaves a lasting rearrangement of the film. Its form is of a sort that in HSE06 is almost never as stable as charge +1, except in Ga-rich films with no In.", "r²SCAN": -0.04}, {"member": "cell 6, site 97", "note": "Its form is of a sort that in HSE06 is almost never as stable as charge +1, except in Ga-rich films with no In.", "r²SCAN": -0.16}]}, {"quantity": "the change from the perfect film in the number of the cell's O other than a hydroxyl's with an initial-state shift of over +0.8 eV at charge −1 (with two electrons trapped on metals)", "methods_and_checks": ["Plane-wave PAW DFT in VASP 6.6.1, with the potentials In_d, Ga_d_GW, Zn, O and H, at 450 eV, in a periodic amorphous cell of about 72 metal atoms, made self-consistent at the one k-point (¼, ¼, ¼). Each run begins with a rough one in PBEsol, which in a charged cell gives a BRMIX warning, as it starts from neutral atoms. Every run is a single point at a structure that r²SCAN relaxed in our DFT code, in a cell that a learned potential had quenched. A defect's structure is a minimum from a search about one site. It needn't be the lowest there, nor its charge the stable one. The cell has one defect for about 100 O, and a uniform background cancels any charge. Its O are matched to the perfect film's by the least movement, which also names any vacant site, and a distance from the defect is from the nearest of that site and its H. r²SCAN and LAK are meta-GGAs, and HSE06 is a screened hybrid. A shift is a core electron's binding energy, as XPS sees it, less its element's mean in the perfect cell. An initial-state shift has no hole, and is that of the depth of r²SCAN's 1s level, for the metals too. A shift with the hole comes from the cost in total energy of taking an electron from one atom's O 1s, In 3d, Ga 2p or Zn 2p shell and out of the cell, while the valence electrons relax, without spin, and the atoms and the other core electrons are held. That cost less the 1s level's depth is set against its mean over eight O, or two atoms of that metal, drawn at random from the perfect cell, and the difference is added to the initial-state shift. A defect's cell is aligned with the perfect one on the levels of the half of the atoms that lie furthest from the defect. The atoms described are any hydroxyl's O, the nearest metal to any H on metal and, where electrons are trapped, the nearby metal or pair of metals whose spheres gain most s electrons in r²SCAN. Beside an H, those must also match the metals that hold the electrons in our DFT code. If that leaves no O or no metal, the most changed one is added, which is that within 4 Å whose 1s level the defect moves most, up or down. In, Ga and Zn count as bonded to O within 2.65, 2.35 and 2.5 Å, and to H within 2.45, 2.2 and 2.25, and H to O within 1.3. An initial-state shift can have the wrong sign beside a defect: in our first 450 or so defects, r²SCAN's hole added 0.4 to 1.0 eV at a hydroxyl, and took 0.3 to 1.0 eV from a metal with trapped electrons, 0.2 ± 0.1 from a hydride's metal and 0.1 ± 0.2 from an O beside a vacancy. Beside a charged defect that was alone, with no free carriers, the shifts would be roughly 0.2 eV higher for each positive charge and lower for each negative one, which can be 100% of them, and that isn't added. The few drawn atoms leave the zero of the shifts with a hole unsure by about 0.04 eV, or 8% of a shift of 0.5 eV. In five defects' cells, a cutoff of 600 eV or four k-points moved r²SCAN's shifts by at most 0.01 eV, or 2% of their mean size. Between gases, such shifts were within about 5% of those of PySCF with all electrons, though each metal had only two or three gases. No larger cell was tried, and no second code has repeated a film. Against hydroxyls' measured O 1s shifts in eight crystalline hydroxides and oxyhydroxides, r²SCAN's were 14% (0.16 eV) off on average, mostly too small, which passes our bar of 25%. LAK's and HSE06's were 12% off. In amorphous InGaZnO₄, ZnGa₂O₄ and ZnAl₂O₄, seven separations of O 1s from a metal's line, less the same in that metal's own oxide, were 92% (0.23 eV) off in r²SCAN, which misses that bar, though the sources themselves scatter by 0.1 to 0.3 eV. The shifts of metal–metal bonds in GaSe and InSe had the right sign and were 33% too small, but are too few for a test. No shift at a vacancy or a hydride was checked."], "members": [{"member": "cell 1, site 120", "note": "Its form is shallow in r²SCAN, and may ionise in a larger cell. Its form is of a sort that in HSE06 is almost never as stable as charge +1, except in Ga-rich films with no In.", "r²SCAN": 0.0}, {"member": "cell 1, site 121", "note": "Its form is of a sort that in HSE06 is almost never as stable as charge +1, except in Ga-rich films with no In.", "r²SCAN": 0.0}, {"member": "cell 1, site 167", "note": "Its form is shallow in r²SCAN, and may ionise in a larger cell. Its form leaves a lasting rearrangement of the film. Its form is of a sort that in HSE06 is almost never as stable as charge +1, except in Ga-rich films with no In.", "r²SCAN": 0.0}, {"member": "cell 1, site 87", "note": "Its form is shallow in r²SCAN, and may ionise in a larger cell. Its form leaves a lasting rearrangement of the film. Its form is of a sort that in HSE06 is almost never as stable as charge +1, except in Ga-rich films with no In.", "r²SCAN": 0.0}, {"member": "cell 2, site 107", "note": "Its form is shallow in r²SCAN, and may ionise in a larger cell. Its form is of a sort that in HSE06 is almost never as stable as charge +1, except in Ga-rich films with no In.", "r²SCAN": -1.0}, {"member": "cell 2, site 113", "note": "Its form is of a sort that in HSE06 is almost never as stable as charge +1, except in Ga-rich films with no In.", "r²SCAN": -1.0}, {"member": "cell 2, site 73", "note": "Its form is shallow in r²SCAN, and may ionise in a larger cell. Its form leaves a lasting rearrangement of the film. Its form is of a sort that in HSE06 is almost never as stable as charge +1, except in Ga-rich films with no In.", "r²SCAN": 2.0}, {"member": "cell 2, site 78", "note": "Its form is shallow in r²SCAN, and may ionise in a larger cell. Its form leaves a lasting rearrangement of the film. Its form is of a sort that in HSE06 is almost never as stable as charge +1, except in Ga-rich films with no In.", "r²SCAN": 0.0}, {"member": "cell 3, site 123", "note": "Its form is shallow in r²SCAN, and may ionise in a larger cell. Its form leaves a lasting rearrangement of the film. Its form is of a sort that in HSE06 is almost never as stable as charge +1, except in Ga-rich films with no In.", "r²SCAN": 2.0}, {"member": "cell 3, site 147", "note": "Its form is shallow in r²SCAN, and may ionise in a larger cell. Its form is of a sort that in HSE06 is almost never as stable as charge +1, except in Ga-rich films with no In.", "r²SCAN": -1.0}, {"member": "cell 3, site 149", "note": "Its form is shallow in r²SCAN, and may ionise in a larger cell. Its form is of a sort that in HSE06 is almost never as stable as charge +1, except in Ga-rich films with no In.", "r²SCAN": -2.0}, {"member": "cell 3, site 76", "note": "Its form is shallow in r²SCAN, and may ionise in a larger cell. Its form lies over another that a wider search found at its site. Its form is of a sort that in HSE06 is almost never as stable as charge +1, except in Ga-rich films with no In.", "r²SCAN": -1.0}, {"member": "cell 4, site 127", "note": "Its form is shallow in r²SCAN, and may ionise in a larger cell. Its form is of a sort that in HSE06 is almost never as stable as charge +1, except in Ga-rich films with no In.", "r²SCAN": -1.0}, {"member": "cell 4, site 132", "note": "Its form is shallow in r²SCAN, and may ionise in a larger cell. Its form is of a sort that in HSE06 is almost never as stable as charge +1, except in Ga-rich films with no In.", "r²SCAN": -2.0}, {"member": "cell 4, site 166", "note": "Its form leaves a lasting rearrangement of the film. Its form is of a sort that in HSE06 is almost never as stable as charge +1, except in Ga-rich films with no In.", "r²SCAN": -1.0}, {"member": "cell 4, site 80", "note": "Its form is shallow in r²SCAN, and may ionise in a larger cell. Its form is of a sort that in HSE06 is almost never as stable as charge +1, except in Ga-rich films with no In.", "r²SCAN": 0.0}, {"member": "cell 5, site 151", "note": "Its form is shallow in r²SCAN, and may ionise in a larger cell. Its form is of a sort that in HSE06 is almost never as stable as charge +1, except in Ga-rich films with no In.", "r²SCAN": -3.0}, {"member": "cell 5, site 72", "note": "Its form is shallow in r²SCAN, and may ionise in a larger cell. Its form leaves a lasting rearrangement of the film. Its form is of a sort that in HSE06 is almost never as stable as charge +1, except in Ga-rich films with no In.", "r²SCAN": -2.0}, {"member": "cell 5, site 95", "note": "Its form lies over another that a wider search found at its site. Its form is of a sort that in HSE06 is almost never as stable as charge +1, except in Ga-rich films with no In.", "r²SCAN": -3.0}, {"member": "cell 5, site 96", "note": "Its form is of a sort that in HSE06 is almost never as stable as charge +1, except in Ga-rich films with no In.", "r²SCAN": -3.0}, {"member": "cell 6, site 136", "note": "Its form is shallow in r²SCAN, and may ionise in a larger cell. Its form leaves a lasting rearrangement of the film. Its form is of a sort that in HSE06 is almost never as stable as charge +1, except in Ga-rich films with no In.", "r²SCAN": 0.0}, {"member": "cell 6, site 152", "note": "Its form leaves a lasting rearrangement of the film. Its form is of a sort that in HSE06 is almost never as stable as charge +1, except in Ga-rich films with no In.", "r²SCAN": 1.0}, {"member": "cell 6, site 86", "note": "Its form leaves a lasting rearrangement of the film. Its form is of a sort that in HSE06 is almost never as stable as charge +1, except in Ga-rich films with no In.", "r²SCAN": 0.0}, {"member": "cell 6, site 97", "note": "Its form is of a sort that in HSE06 is almost never as stable as charge +1, except in Ga-rich films with no In.", "r²SCAN": 0.0}]}, {"quantity": "the change from the perfect film in the mean initial-state shift of the O other than a hydroxyl's within 4 Å of the defect at charge +1, in eV", "methods_and_checks": ["Plane-wave PAW DFT in VASP 6.6.1, with the potentials In_d, Ga_d_GW, Zn, O and H, at 450 eV, in a periodic amorphous cell of about 72 metal atoms, made self-consistent at the one k-point (¼, ¼, ¼). Each run begins with a rough one in PBEsol, which in a charged cell gives a BRMIX warning, as it starts from neutral atoms. Every run is a single point at a structure that r²SCAN relaxed in our DFT code, in a cell that a learned potential had quenched. A defect's structure is a minimum from a search about one site. It needn't be the lowest there, nor its charge the stable one. The cell has one defect for about 100 O, and a uniform background cancels any charge. Its O are matched to the perfect film's by the least movement, which also names any vacant site, and a distance from the defect is from the nearest of that site and its H. r²SCAN and LAK are meta-GGAs, and HSE06 is a screened hybrid. A shift is a core electron's binding energy, as XPS sees it, less its element's mean in the perfect cell. An initial-state shift has no hole, and is that of the depth of r²SCAN's 1s level, for the metals too. A shift with the hole comes from the cost in total energy of taking an electron from one atom's O 1s, In 3d, Ga 2p or Zn 2p shell and out of the cell, while the valence electrons relax, without spin, and the atoms and the other core electrons are held. That cost less the 1s level's depth is set against its mean over eight O, or two atoms of that metal, drawn at random from the perfect cell, and the difference is added to the initial-state shift. A defect's cell is aligned with the perfect one on the levels of the half of the atoms that lie furthest from the defect. The atoms described are any hydroxyl's O, the nearest metal to any H on metal and, where electrons are trapped, the nearby metal or pair of metals whose spheres gain most s electrons in r²SCAN. Beside an H, those must also match the metals that hold the electrons in our DFT code. If that leaves no O or no metal, the most changed one is added, which is that within 4 Å whose 1s level the defect moves most, up or down. In, Ga and Zn count as bonded to O within 2.65, 2.35 and 2.5 Å, and to H within 2.45, 2.2 and 2.25, and H to O within 1.3. An initial-state shift can have the wrong sign beside a defect: in our first 450 or so defects, r²SCAN's hole added 0.4 to 1.0 eV at a hydroxyl, and took 0.3 to 1.0 eV from a metal with trapped electrons, 0.2 ± 0.1 from a hydride's metal and 0.1 ± 0.2 from an O beside a vacancy. Beside a charged defect that was alone, with no free carriers, the shifts would be roughly 0.2 eV higher for each positive charge and lower for each negative one, which can be 100% of them, and that isn't added. The few drawn atoms leave the zero of the shifts with a hole unsure by about 0.04 eV, or 8% of a shift of 0.5 eV. In five defects' cells, a cutoff of 600 eV or four k-points moved r²SCAN's shifts by at most 0.01 eV, or 2% of their mean size. Between gases, such shifts were within about 5% of those of PySCF with all electrons, though each metal had only two or three gases. No larger cell was tried, and no second code has repeated a film. Against hydroxyls' measured O 1s shifts in eight crystalline hydroxides and oxyhydroxides, r²SCAN's were 14% (0.16 eV) off on average, mostly too small, which passes our bar of 25%. LAK's and HSE06's were 12% off. In amorphous InGaZnO₄, ZnGa₂O₄ and ZnAl₂O₄, seven separations of O 1s from a metal's line, less the same in that metal's own oxide, were 92% (0.23 eV) off in r²SCAN, which misses that bar, though the sources themselves scatter by 0.1 to 0.3 eV. The shifts of metal–metal bonds in GaSe and InSe had the right sign and were 33% too small, but are too few for a test. No shift at a vacancy or a hydride was checked."], "members": [{"member": "cell 1, site 120", "note": "Its form lies over another that a wider search found at its site.", "r²SCAN": 0.1}, {"member": "cell 1, site 121", "note": "Its form leaves a lasting rearrangement of the film. Its form relaxes to another structure in HSE06.", "r²SCAN": 0.02}, {"member": "cell 1, site 167", "r²SCAN": 0.06}, {"member": "cell 1, site 87"}, {"member": "cell 2, site 107", "note": "Its form leaves a lasting rearrangement of the film.", "r²SCAN": 0.0}, {"member": "cell 2, site 113", "r²SCAN": 0.22}, {"member": "cell 2, site 73", "note": "Its form lies over another that a wider search found at its site.", "r²SCAN": 0.11}, {"member": "cell 2, site 78", "r²SCAN": 0.11}, {"member": "cell 3, site 123"}, {"member": "cell 3, site 147", "note": "Its form leaves a lasting rearrangement of the film.", "r²SCAN": -0.1}, {"member": "cell 3, site 149", "note": "Its form leaves a lasting rearrangement of the film. Its form relaxes to another structure in HSE06.", "r²SCAN": -0.03}, {"member": "cell 3, site 76", "r²SCAN": 0.17}, {"member": "cell 4, site 127"}, {"member": "cell 4, site 132"}, {"member": "cell 4, site 166"}, {"member": "cell 4, site 80"}, {"member": "cell 5, site 151", "r²SCAN": 0.2}, {"member": "cell 5, site 72", "r²SCAN": 0.15}, {"member": "cell 5, site 95", "r²SCAN": 0.11}, {"member": "cell 5, site 96", "r²SCAN": 0.08}, {"member": "cell 6, site 136"}, {"member": "cell 6, site 152"}, {"member": "cell 6, site 86", "r²SCAN": 0.02}, {"member": "cell 6, site 97", "note": "Its form leaves a lasting rearrangement of the film. Its form lies over another that a wider search found at its site.", "r²SCAN": -0.07}]}, {"quantity": "the change from the perfect film in the number of the cell's O other than a hydroxyl's with an initial-state shift of over +0.8 eV at charge +1", "methods_and_checks": ["Plane-wave PAW DFT in VASP 6.6.1, with the potentials In_d, Ga_d_GW, Zn, O and H, at 450 eV, in a periodic amorphous cell of about 72 metal atoms, made self-consistent at the one k-point (¼, ¼, ¼). Each run begins with a rough one in PBEsol, which in a charged cell gives a BRMIX warning, as it starts from neutral atoms. Every run is a single point at a structure that r²SCAN relaxed in our DFT code, in a cell that a learned potential had quenched. A defect's structure is a minimum from a search about one site. It needn't be the lowest there, nor its charge the stable one. The cell has one defect for about 100 O, and a uniform background cancels any charge. Its O are matched to the perfect film's by the least movement, which also names any vacant site, and a distance from the defect is from the nearest of that site and its H. r²SCAN and LAK are meta-GGAs, and HSE06 is a screened hybrid. A shift is a core electron's binding energy, as XPS sees it, less its element's mean in the perfect cell. An initial-state shift has no hole, and is that of the depth of r²SCAN's 1s level, for the metals too. A shift with the hole comes from the cost in total energy of taking an electron from one atom's O 1s, In 3d, Ga 2p or Zn 2p shell and out of the cell, while the valence electrons relax, without spin, and the atoms and the other core electrons are held. That cost less the 1s level's depth is set against its mean over eight O, or two atoms of that metal, drawn at random from the perfect cell, and the difference is added to the initial-state shift. A defect's cell is aligned with the perfect one on the levels of the half of the atoms that lie furthest from the defect. The atoms described are any hydroxyl's O, the nearest metal to any H on metal and, where electrons are trapped, the nearby metal or pair of metals whose spheres gain most s electrons in r²SCAN. Beside an H, those must also match the metals that hold the electrons in our DFT code. If that leaves no O or no metal, the most changed one is added, which is that within 4 Å whose 1s level the defect moves most, up or down. In, Ga and Zn count as bonded to O within 2.65, 2.35 and 2.5 Å, and to H within 2.45, 2.2 and 2.25, and H to O within 1.3. An initial-state shift can have the wrong sign beside a defect: in our first 450 or so defects, r²SCAN's hole added 0.4 to 1.0 eV at a hydroxyl, and took 0.3 to 1.0 eV from a metal with trapped electrons, 0.2 ± 0.1 from a hydride's metal and 0.1 ± 0.2 from an O beside a vacancy. Beside a charged defect that was alone, with no free carriers, the shifts would be roughly 0.2 eV higher for each positive charge and lower for each negative one, which can be 100% of them, and that isn't added. The few drawn atoms leave the zero of the shifts with a hole unsure by about 0.04 eV, or 8% of a shift of 0.5 eV. In five defects' cells, a cutoff of 600 eV or four k-points moved r²SCAN's shifts by at most 0.01 eV, or 2% of their mean size. Between gases, such shifts were within about 5% of those of PySCF with all electrons, though each metal had only two or three gases. No larger cell was tried, and no second code has repeated a film. Against hydroxyls' measured O 1s shifts in eight crystalline hydroxides and oxyhydroxides, r²SCAN's were 14% (0.16 eV) off on average, mostly too small, which passes our bar of 25%. LAK's and HSE06's were 12% off. In amorphous InGaZnO₄, ZnGa₂O₄ and ZnAl₂O₄, seven separations of O 1s from a metal's line, less the same in that metal's own oxide, were 92% (0.23 eV) off in r²SCAN, which misses that bar, though the sources themselves scatter by 0.1 to 0.3 eV. The shifts of metal–metal bonds in GaSe and InSe had the right sign and were 33% too small, but are too few for a test. No shift at a vacancy or a hydride was checked."], "members": [{"member": "cell 1, site 120", "note": "Its form lies over another that a wider search found at its site.", "r²SCAN": 1.0}, {"member": "cell 1, site 121", "note": "Its form leaves a lasting rearrangement of the film. Its form relaxes to another structure in HSE06.", "r²SCAN": 0.0}, {"member": "cell 1, site 167", "r²SCAN": 0.0}, {"member": "cell 1, site 87", "r²SCAN": 0.0}, {"member": "cell 2, site 107", "note": "Its form leaves a lasting rearrangement of the film.", "r²SCAN": 2.0}, {"member": "cell 2, site 113", "r²SCAN": 1.0}, {"member": "cell 2, site 73", "note": "Its form lies over another that a wider search found at its site.", "r²SCAN": 1.0}, {"member": "cell 2, site 78", "r²SCAN": 1.0}, {"member": "cell 3, site 123", "r²SCAN": 0.0}, {"member": "cell 3, site 147", "note": "Its form leaves a lasting rearrangement of the film.", "r²SCAN": -1.0}, {"member": "cell 3, site 149", "note": "Its form leaves a lasting rearrangement of the film. Its form relaxes to another structure in HSE06.", "r²SCAN": -1.0}, {"member": "cell 3, site 76", "r²SCAN": 0.0}, {"member": "cell 4, site 127", "r²SCAN": 0.0}, {"member": "cell 4, site 132", "r²SCAN": 0.0}, {"member": "cell 4, site 166", "r²SCAN": 0.0}, {"member": "cell 4, site 80", "r²SCAN": 1.0}, {"member": "cell 5, site 151", "r²SCAN": -1.0}, {"member": "cell 5, site 72", "r²SCAN": 0.0}, {"member": "cell 5, site 95", "r²SCAN": 2.0}, {"member": "cell 5, site 96", "r²SCAN": -1.0}, {"member": "cell 6, site 136", "r²SCAN": 0.0}, {"member": "cell 6, site 152", "r²SCAN": 0.0}, {"member": "cell 6, site 86", "r²SCAN": 1.0}, {"member": "cell 6, site 97", "note": "Its form leaves a lasting rearrangement of the film. Its form lies over another that a wider search found at its site.", "r²SCAN": 0.0}]}, {"quantity": "the In 3d shift of the nearest metal to an H on metal at charge −1, with the hole, in eV", "methods_and_checks": ["Plane-wave PAW DFT in VASP 6.6.1, with the potentials In_d, Ga_d_GW, Zn, O and H, at 450 eV, in a periodic amorphous cell of about 72 metal atoms, made self-consistent at the one k-point (¼, ¼, ¼). Each run begins with a rough one in PBEsol, which in a charged cell gives a BRMIX warning, as it starts from neutral atoms. Every run is a single point at a structure that r²SCAN relaxed in our DFT code, in a cell that a learned potential had quenched. A defect's structure is a minimum from a search about one site. It needn't be the lowest there, nor its charge the stable one. The cell has one defect for about 100 O, and a uniform background cancels any charge. Its O are matched to the perfect film's by the least movement, which also names any vacant site, and a distance from the defect is from the nearest of that site and its H. r²SCAN and LAK are meta-GGAs, and HSE06 is a screened hybrid. A shift is a core electron's binding energy, as XPS sees it, less its element's mean in the perfect cell. An initial-state shift has no hole, and is that of the depth of r²SCAN's 1s level, for the metals too. A shift with the hole comes from the cost in total energy of taking an electron from one atom's O 1s, In 3d, Ga 2p or Zn 2p shell and out of the cell, while the valence electrons relax, without spin, and the atoms and the other core electrons are held. That cost less the 1s level's depth is set against its mean over eight O, or two atoms of that metal, drawn at random from the perfect cell, and the difference is added to the initial-state shift. A defect's cell is aligned with the perfect one on the levels of the half of the atoms that lie furthest from the defect. The atoms described are any hydroxyl's O, the nearest metal to any H on metal and, where electrons are trapped, the nearby metal or pair of metals whose spheres gain most s electrons in r²SCAN. Beside an H, those must also match the metals that hold the electrons in our DFT code. If that leaves no O or no metal, the most changed one is added, which is that within 4 Å whose 1s level the defect moves most, up or down. In, Ga and Zn count as bonded to O within 2.65, 2.35 and 2.5 Å, and to H within 2.45, 2.2 and 2.25, and H to O within 1.3. An initial-state shift can have the wrong sign beside a defect: in our first 450 or so defects, r²SCAN's hole added 0.4 to 1.0 eV at a hydroxyl, and took 0.3 to 1.0 eV from a metal with trapped electrons, 0.2 ± 0.1 from a hydride's metal and 0.1 ± 0.2 from an O beside a vacancy. Beside a charged defect that was alone, with no free carriers, the shifts would be roughly 0.2 eV higher for each positive charge and lower for each negative one, which can be 100% of them, and that isn't added. The few drawn atoms leave the zero of the shifts with a hole unsure by about 0.04 eV, or 8% of a shift of 0.5 eV. In five defects' cells, a cutoff of 600 eV or four k-points moved r²SCAN's shifts by at most 0.01 eV, or 2% of their mean size. Between gases, such shifts were within about 5% of those of PySCF with all electrons, though each metal had only two or three gases. No larger cell was tried, and no second code has repeated a film. Against hydroxyls' measured O 1s shifts in eight crystalline hydroxides and oxyhydroxides, r²SCAN's were 14% (0.16 eV) off on average, mostly too small, which passes our bar of 25%. LAK's and HSE06's were 12% off. In amorphous InGaZnO₄, ZnGa₂O₄ and ZnAl₂O₄, seven separations of O 1s from a metal's line, less the same in that metal's own oxide, were 92% (0.23 eV) off in r²SCAN, which misses that bar, though the sources themselves scatter by 0.1 to 0.3 eV. The shifts of metal–metal bonds in GaSe and InSe had the right sign and were 33% too small, but are too few for a test. No shift at a vacancy or a hydride was checked."], "members": [{"member": "cell 1, site 120, In 14 (5 O and 1 H)", "note": "Its form is of a sort that usually isn't the lowest at this charge.", "r²SCAN": -0.11}, {"member": "cell 1, site 167, In 11 (5 O and 1 H)", "note": "Its form is of a sort that usually isn't the lowest at this charge.", "r²SCAN": -0.23, "LAK": -0.24, "HSE06": -0.24}, {"member": "cell 1, site 87, In 21 (4 O and 1 H)", "note": "Its form is of a sort that usually isn't the lowest at this charge.", "r²SCAN": -0.06, "LAK": -0.05, "HSE06": -0.05}, {"member": "cell 2, site 113, In 15 (5 O and 1 H)", "note": "Its form is of a sort that usually isn't the lowest at this charge.", "r²SCAN": -0.42, "LAK": -0.44}, {"note": "Its form is of a sort that usually isn't the lowest at this charge.", "r²SCAN": -0.25, "LAK": -0.26, "HSE06": -0.27}, {"member": "cell 3, site 147, In 23 (5 O and 1 H)", "note": "Its form leaves a lasting rearrangement of the film. Its form is of a sort that usually isn't the lowest at this charge.", "r²SCAN": 0.23, "LAK": 0.24, "HSE06": 0.26}, {"member": "cell 3, site 76, In 27 (5 O and 1 H)", "note": "Its form is of a sort that usually isn't the lowest at this charge.", "r²SCAN": 0.19, "LAK": 0.24, "HSE06": 0.2}, {"member": "cell 4, site 166, In 9 (4 O and 1 H)", "note": "Its form is of a sort that usually isn't the lowest at this charge.", "r²SCAN": -0.21, "LAK": -0.22, "HSE06": -0.23}, {"member": "cell 4, site 80, In 12 (4 O and 1 H)", "note": "Its form is of a sort that usually isn't the lowest at this charge.", "r²SCAN": -0.05, "LAK": -0.09, "HSE06": -0.04}, {"member": "cell 5, site 151, In 30 (5 O and 1 H)", "note": "Its form is of a sort that usually isn't the lowest at this charge.", "r²SCAN": 0.06, "LAK": 0.08, "HSE06": 0.06}, {"member": "cell 5, site 95, In 17 (5 O and 1 H)", "note": "Its form is of a sort that usually isn't the lowest at this charge.", "r²SCAN": -0.26, "LAK": -0.28, "HSE06": -0.29}, {"member": "cell 6, site 136, In 12 (4 O and 1 H)", "note": "Its form leaves a lasting rearrangement of the film. Its form is of a sort that usually isn't the lowest at this charge.", "r²SCAN": 0.23, "LAK": 0.23, "HSE06": 0.23}, {"member": "cell 6, site 152, In 17 (4 O and 1 H)", "note": "Its form leaves a lasting rearrangement of the film. Its form is of a sort that usually isn't the lowest at this charge.", "r²SCAN": -0.1, "HSE06": -0.1}, {"member": "cell 6, site 97, In 6 (5 O and 1 H)", "note": "Its form is of a sort that usually isn't the lowest at this charge.", "r²SCAN": -0.09, "LAK": -0.09}]}, {"quantity": "the In 3d shift of a metal with a share of the trapped electrons at charge −1 (with two electrons trapped on metals), with the hole, in eV", "methods_and_checks": ["Plane-wave PAW DFT in VASP 6.6.1, with the potentials In_d, Ga_d_GW, Zn, O and H, at 450 eV, in a periodic amorphous cell of about 72 metal atoms, made self-consistent at the one k-point (¼, ¼, ¼). Each run begins with a rough one in PBEsol, which in a charged cell gives a BRMIX warning, as it starts from neutral atoms. Every run is a single point at a structure that r²SCAN relaxed in our DFT code, in a cell that a learned potential had quenched. A defect's structure is a minimum from a search about one site. It needn't be the lowest there, nor its charge the stable one. The cell has one defect for about 100 O, and a uniform background cancels any charge. Its O are matched to the perfect film's by the least movement, which also names any vacant site, and a distance from the defect is from the nearest of that site and its H. r²SCAN and LAK are meta-GGAs, and HSE06 is a screened hybrid. A shift is a core electron's binding energy, as XPS sees it, less its element's mean in the perfect cell. An initial-state shift has no hole, and is that of the depth of r²SCAN's 1s level, for the metals too. A shift with the hole comes from the cost in total energy of taking an electron from one atom's O 1s, In 3d, Ga 2p or Zn 2p shell and out of the cell, while the valence electrons relax, without spin, and the atoms and the other core electrons are held. That cost less the 1s level's depth is set against its mean over eight O, or two atoms of that metal, drawn at random from the perfect cell, and the difference is added to the initial-state shift. A defect's cell is aligned with the perfect one on the levels of the half of the atoms that lie furthest from the defect. The atoms described are any hydroxyl's O, the nearest metal to any H on metal and, where electrons are trapped, the nearby metal or pair of metals whose spheres gain most s electrons in r²SCAN. Beside an H, those must also match the metals that hold the electrons in our DFT code. If that leaves no O or no metal, the most changed one is added, which is that within 4 Å whose 1s level the defect moves most, up or down. In, Ga and Zn count as bonded to O within 2.65, 2.35 and 2.5 Å, and to H within 2.45, 2.2 and 2.25, and H to O within 1.3. An initial-state shift can have the wrong sign beside a defect: in our first 450 or so defects, r²SCAN's hole added 0.4 to 1.0 eV at a hydroxyl, and took 0.3 to 1.0 eV from a metal with trapped electrons, 0.2 ± 0.1 from a hydride's metal and 0.1 ± 0.2 from an O beside a vacancy. Beside a charged defect that was alone, with no free carriers, the shifts would be roughly 0.2 eV higher for each positive charge and lower for each negative one, which can be 100% of them, and that isn't added. The few drawn atoms leave the zero of the shifts with a hole unsure by about 0.04 eV, or 8% of a shift of 0.5 eV. In five defects' cells, a cutoff of 600 eV or four k-points moved r²SCAN's shifts by at most 0.01 eV, or 2% of their mean size. Between gases, such shifts were within about 5% of those of PySCF with all electrons, though each metal had only two or three gases. No larger cell was tried, and no second code has repeated a film. Against hydroxyls' measured O 1s shifts in eight crystalline hydroxides and oxyhydroxides, r²SCAN's were 14% (0.16 eV) off on average, mostly too small, which passes our bar of 25%. LAK's and HSE06's were 12% off. In amorphous InGaZnO₄, ZnGa₂O₄ and ZnAl₂O₄, seven separations of O 1s from a metal's line, less the same in that metal's own oxide, were 92% (0.23 eV) off in r²SCAN, which misses that bar, though the sources themselves scatter by 0.1 to 0.3 eV. The shifts of metal–metal bonds in GaSe and InSe had the right sign and were 33% too small, but are too few for a test. No shift at a vacancy or a hydride was checked."], "members": [{"member": "cell 1, site 120, In 30 (5 O)", "note": "Its form is shallow in r²SCAN, and may ionise in a larger cell. Its form is of a sort that in HSE06 is almost never as stable as charge +1, except in Ga-rich films with no In.", "r²SCAN": -0.85, "LAK": -0.93, "HSE06": -1.03}, {"note": "Its form is of a sort that in HSE06 is almost never as stable as charge +1, except in Ga-rich films with no In.", "r²SCAN": -0.23, "LAK": -0.26, "HSE06": -0.23}, {"note": "Its form is of a sort that in HSE06 is almost never as stable as charge +1, except in Ga-rich films with no In.", "r²SCAN": -0.36, "LAK": -0.39, "HSE06": -0.38}, {"member": "cell 1, site 167, In 18 (4 O)", "note": "Its form is shallow in r²SCAN, and may ionise in a larger cell. Its form leaves a lasting rearrangement of the film. Its form is of a sort that in HSE06 is almost never as stable as charge +1, except in Ga-rich films with no In.", "r²SCAN": -0.61, "LAK": -0.65, "HSE06": -0.67}, {"member": "cell 1, site 87, In 12 (4 O)", "note": "Its form is shallow in r²SCAN, and may ionise in a larger cell. Its form leaves a lasting rearrangement of the film. Its form is of a sort that in HSE06 is almost never as stable as charge +1, except in Ga-rich films with no In.", "r²SCAN": -0.83, "LAK": -0.88, "HSE06": -0.94}, {"member": "cell 2, site 107, In 15 (4 O)", "note": "Its form is shallow in r²SCAN, and may ionise in a larger cell. Its form is of a sort that in HSE06 is almost never as stable as charge +1, except in Ga-rich films with no In.", "r²SCAN": -0.36, "LAK": -0.37, "HSE06": -0.4}, {"member": "cell 2, site 107, In 17 (5 O)", "note": "Its form is shallow in r²SCAN, and may ionise in a larger cell. Its form is of a sort that in HSE06 is almost never as stable as charge +1, except in Ga-rich films with no In."}, {"member": "cell 2, site 113, In 14 (4 O)", "note": "Its form is of a sort that in HSE06 is almost never as stable as charge +1, except in Ga-rich films with no In.", "LAK": -0.61, "HSE06": -0.58}, {"member": "cell 2, site 113, In 23 (4 O)", "note": "Its form is of a sort that in HSE06 is almost never as stable as charge +1, except in Ga-rich films with no In.", "r²SCAN": -0.2, "LAK": -0.23, "HSE06": -0.23}, {"member": "cell 2, site 73, In 5 (4 O)", "note": "Its form is shallow in r²SCAN, and may ionise in a larger cell. Its form leaves a lasting rearrangement of the film. Its form is of a sort that in HSE06 is almost never as stable as charge +1, except in Ga-rich films with no In.", "r²SCAN": -0.98, "LAK": -1.06, "HSE06": -1.13}, {"member": "cell 2, site 78, In 22 (3 O)", "note": "Its form is shallow in r²SCAN, and may ionise in a larger cell. Its form leaves a lasting rearrangement of the film. Its form is of a sort that in HSE06 is almost never as stable as charge +1, except in Ga-rich films with no In.", "r²SCAN": -0.37, "LAK": -0.41, "HSE06": -0.4}, {"note": "Its form is shallow in r²SCAN, and may ionise in a larger cell. Its form leaves a lasting rearrangement of the film. Its form is of a sort that in HSE06 is almost never as stable as charge +1, except in Ga-rich films with no In.", "HSE06": -0.5}, {"note": "Its form is shallow in r²SCAN, and may ionise in a larger cell. Its form leaves a lasting rearrangement of the film. Its form is of a sort that in HSE06 is almost never as stable as charge +1, except in Ga-rich films with no In.", "r²SCAN": -0.5}, {"member": "cell 3, site 147, In 5 (5 O)", "note": "Its form is shallow in r²SCAN, and may ionise in a larger cell. Its form is of a sort that in HSE06 is almost never as stable as charge +1, except in Ga-rich films with no In.", "r²SCAN": -0.76, "LAK": -0.77, "HSE06": -0.88}, {"member": "cell 3, site 149, In 5 (3 O)", "note": "Its form is shallow in r²SCAN, and may ionise in a larger cell. Its form is of a sort that in HSE06 is almost never as stable as charge +1, except in Ga-rich films with no In.", "HSE06": -0.56}, {"member": "cell 3, site 76, In 0 (3 O)", "note": "Its form is shallow in r²SCAN, and may ionise in a larger cell. Its form lies over another that a wider search found at its site. Its form is of a sort that in HSE06 is almost never as stable as charge +1, except in Ga-rich films with no In.", "r²SCAN": -0.41, "LAK": -0.41, "HSE06": -0.44}, {"note": "Its form is shallow in r²SCAN, and may ionise in a larger cell. Its form is of a sort that in HSE06 is almost never as stable as charge +1, except in Ga-rich films with no In.", "LAK": -1.0}, {"member": "cell 4, site 132, In 21 (3 O)", "note": "Its form is shallow in r²SCAN, and may ionise in a larger cell. Its form is of a sort that in HSE06 is almost never as stable as charge +1, except in Ga-rich films with no In.", "r²SCAN": -0.83, "LAK": -0.89, "HSE06": -0.9}, {"member": "cell 4, site 166, In 19 (3 O)", "note": "Its form leaves a lasting rearrangement of the film. Its form is of a sort that in HSE06 is almost never as stable as charge +1, except in Ga-rich films with no In.", "r²SCAN": 0.09, "LAK": 0.1, "HSE06": 0.09}, {"member": "cell 4, site 80, In 12 (4 O)", "note": "Its form is shallow in r²SCAN, and may ionise in a larger cell. Its form is of a sort that in HSE06 is almost never as stable as charge +1, except in Ga-rich films with no In."}, {"member": "cell 5, site 151, In 24 (4 O)", "note": "Its form is shallow in r²SCAN, and may ionise in a larger cell. Its form is of a sort that in HSE06 is almost never as stable as charge +1, except in Ga-rich films with no In.", "LAK": -0.54}, {"member": "cell 5, site 151, In 31 (3 O)", "note": "Its form is shallow in r²SCAN, and may ionise in a larger cell. Its form is of a sort that in HSE06 is almost never as stable as charge +1, except in Ga-rich films with no In.", "r²SCAN": -0.29, "LAK": -0.3, "HSE06": -0.37}, {"member": "cell 5, site 72, In 1 (3 O)", "note": "Its form is shallow in r²SCAN, and may ionise in a larger cell. Its form leaves a lasting rearrangement of the film. Its form is of a sort that in HSE06 is almost never as stable as charge +1, except in Ga-rich films with no In.", "r²SCAN": -0.38, "LAK": -0.43, "HSE06": -0.41}, {"member": "cell 5, site 72, In 11 (5 O)", "note": "Its form is shallow in r²SCAN, and may ionise in a larger cell. Its form leaves a lasting rearrangement of the film. Its form is of a sort that in HSE06 is almost never as stable as charge +1, except in Ga-rich films with no In.", "r²SCAN": -0.39, "LAK": -0.45, "HSE06": -0.47}, {"member": "cell 5, site 96, In 17 (4 O)", "note": "Its form is of a sort that in HSE06 is almost never as stable as charge +1, except in Ga-rich films with no In.", "r²SCAN": -0.33, "LAK": -0.38, "HSE06": -0.38}, {"member": "cell 6, site 136, In 0 (4 O)", "note": "Its form is shallow in r²SCAN, and may ionise in a larger cell. Its form leaves a lasting rearrangement of the film. Its form is of a sort that in HSE06 is almost never as stable as charge +1, except in Ga-rich films with no In.", "r²SCAN": -0.1, "LAK": -0.15, "HSE06": -0.16}, {"member": "cell 6, site 136, In 12 (3 O)", "note": "Its form is shallow in r²SCAN, and may ionise in a larger cell. Its form leaves a lasting rearrangement of the film. Its form is of a sort that in HSE06 is almost never as stable as charge +1, except in Ga-rich films with no In.", "LAK": -0.5, "HSE06": -0.52}, {"member": "cell 6, site 152, In 26 (5 O)", "note": "Its form leaves a lasting rearrangement of the film. Its form is of a sort that in HSE06 is almost never as stable as charge +1, except in Ga-rich films with no In.", "r²SCAN": -0.2, "HSE06": -0.27}, {"member": "cell 6, site 86, In 24 (4 O)", "note": "Its form leaves a lasting rearrangement of the film. Its form is of a sort that in HSE06 is almost never as stable as charge +1, except in Ga-rich films with no In.", "r²SCAN": -0.11, "LAK": -0.13, "HSE06": -0.15}, {"member": "cell 6, site 97, In 6 (4 O)", "note": "Its form is of a sort that in HSE06 is almost never as stable as charge +1, except in Ga-rich films with no In.", "r²SCAN": -0.45, "HSE06": -0.52}]}, {"quantity": "the O 1s shift of the most changed O within 4 Å at charge −1, with the hole, in eV", "methods_and_checks": ["Plane-wave PAW DFT in VASP 6.6.1, with the potentials In_d, Ga_d_GW, Zn, O and H, at 450 eV, in a periodic amorphous cell of about 72 metal atoms, made self-consistent at the one k-point (¼, ¼, ¼). Each run begins with a rough one in PBEsol, which in a charged cell gives a BRMIX warning, as it starts from neutral atoms. Every run is a single point at a structure that r²SCAN relaxed in our DFT code, in a cell that a learned potential had quenched. A defect's structure is a minimum from a search about one site. It needn't be the lowest there, nor its charge the stable one. The cell has one defect for about 100 O, and a uniform background cancels any charge. Its O are matched to the perfect film's by the least movement, which also names any vacant site, and a distance from the defect is from the nearest of that site and its H. r²SCAN and LAK are meta-GGAs, and HSE06 is a screened hybrid. A shift is a core electron's binding energy, as XPS sees it, less its element's mean in the perfect cell. An initial-state shift has no hole, and is that of the depth of r²SCAN's 1s level, for the metals too. A shift with the hole comes from the cost in total energy of taking an electron from one atom's O 1s, In 3d, Ga 2p or Zn 2p shell and out of the cell, while the valence electrons relax, without spin, and the atoms and the other core electrons are held. That cost less the 1s level's depth is set against its mean over eight O, or two atoms of that metal, drawn at random from the perfect cell, and the difference is added to the initial-state shift. A defect's cell is aligned with the perfect one on the levels of the half of the atoms that lie furthest from the defect. The atoms described are any hydroxyl's O, the nearest metal to any H on metal and, where electrons are trapped, the nearby metal or pair of metals whose spheres gain most s electrons in r²SCAN. Beside an H, those must also match the metals that hold the electrons in our DFT code. If that leaves no O or no metal, the most changed one is added, which is that within 4 Å whose 1s level the defect moves most, up or down. In, Ga and Zn count as bonded to O within 2.65, 2.35 and 2.5 Å, and to H within 2.45, 2.2 and 2.25, and H to O within 1.3. An initial-state shift can have the wrong sign beside a defect: in our first 450 or so defects, r²SCAN's hole added 0.4 to 1.0 eV at a hydroxyl, and took 0.3 to 1.0 eV from a metal with trapped electrons, 0.2 ± 0.1 from a hydride's metal and 0.1 ± 0.2 from an O beside a vacancy. Beside a charged defect that was alone, with no free carriers, the shifts would be roughly 0.2 eV higher for each positive charge and lower for each negative one, which can be 100% of them, and that isn't added. The few drawn atoms leave the zero of the shifts with a hole unsure by about 0.04 eV, or 8% of a shift of 0.5 eV. In five defects' cells, a cutoff of 600 eV or four k-points moved r²SCAN's shifts by at most 0.01 eV, or 2% of their mean size. Between gases, such shifts were within about 5% of those of PySCF with all electrons, though each metal had only two or three gases. No larger cell was tried, and no second code has repeated a film. Against hydroxyls' measured O 1s shifts in eight crystalline hydroxides and oxyhydroxides, r²SCAN's were 14% (0.16 eV) off on average, mostly too small, which passes our bar of 25%. LAK's and HSE06's were 12% off. In amorphous InGaZnO₄, ZnGa₂O₄ and ZnAl₂O₄, seven separations of O 1s from a metal's line, less the same in that metal's own oxide, were 92% (0.23 eV) off in r²SCAN, which misses that bar, though the sources themselves scatter by 0.1 to 0.3 eV. The shifts of metal–metal bonds in GaSe and InSe had the right sign and were 33% too small, but are too few for a test. No shift at a vacancy or a hydride was checked."], "members": [{"member": "cell 1, site 120, O 120 (InGaZn)", "note": "Its form is of a sort that usually isn't the lowest at this charge.", "r²SCAN": 0.58, "LAK": 0.61, "HSE06": 0.6}, {"note": "Its form is of a sort that usually isn't the lowest at this charge.", "r²SCAN": -0.29, "LAK": -0.32}, {"member": "cell 1, site 167, O 103 (In4)", "note": "Its form is of a sort that usually isn't the lowest at this charge.", "r²SCAN": -0.54, "LAK": -0.56, "HSE06": -0.52}, {"member": "cell 1, site 87, O 85 (InZn3)", "note": "Its form is of a sort that usually isn't the lowest at this charge.", "r²SCAN": -0.7, "LAK": -0.75, "HSE06": -0.76}, {"member": "cell 2, site 107, O 160 (InGa2Zn)", "note": "Its form leaves a lasting rearrangement of the film. Its form is of a sort that usually isn't the lowest at this charge.", "r²SCAN": 0.36, "LAK": 0.34, "HSE06": 0.34}, {"member": "cell 2, site 113, O 95 (InZn2)", "note": "Its form is of a sort that usually isn't the lowest at this charge.", "r²SCAN": -0.63, "LAK": -0.67, "HSE06": -0.68}, {"member": "cell 2, site 73, O 73 (In2Zn2)", "note": "Its form is of a sort that usually isn't the lowest at this charge.", "r²SCAN": -0.44, "HSE06": -0.45}, {"member": "cell 2, site 78, O 98 (InGa2)", "note": "Its form is of a sort that usually isn't the lowest at this charge.", "LAK": 0.33, "HSE06": 0.32}, {"note": "Its form is of a sort that usually isn't the lowest at this charge.", "r²SCAN": -0.29, "HSE06": -0.3}, {"member": "cell 3, site 147, O 155 (In3Zn)", "note": "Its form leaves a lasting rearrangement of the film. Its form is of a sort that usually isn't the lowest at this charge.", "r²SCAN": -0.71, "LAK": -0.72, "HSE06": -0.74}, {"member": "cell 3, site 149, O 108 (In3Zn)", "note": "Its form leaves a lasting rearrangement of the film. Its form is of a sort that usually isn't the lowest at this charge.", "r²SCAN": -0.38, "LAK": -0.4, "HSE06": -0.38}, {"member": "cell 3, site 76, O 128 (In3)", "note": "Its form is of a sort that usually isn't the lowest at this charge.", "r²SCAN": -0.59, "LAK": -0.59, "HSE06": -0.58}, {"note": "Its form is of a sort that usually isn't the lowest at this charge.", "r²SCAN": -0.94, "LAK": -0.94, "HSE06": -0.97}, {"member": "cell 4, site 132, O 109 (In3)", "note": "Its form leaves a lasting rearrangement of the film. Its form is of a sort that usually isn't the lowest at this charge.", "r²SCAN": -0.84, "LAK": -0.85, "HSE06": -0.82}, {"note": "Its form is of a sort that usually isn't the lowest at this charge.", "r²SCAN": -0.33, "LAK": -0.37, "HSE06": -0.33}, {"member": "cell 4, site 80, O 96 (In2GaZn)", "note": "Its form is of a sort that usually isn't the lowest at this charge.", "r²SCAN": 0.17, "LAK": 0.16}, {"note": "Its form is of a sort that usually isn't the lowest at this charge.", "r²SCAN": 0.21, "LAK": 0.21, "HSE06": 0.21}, {"member": "cell 5, site 72, O 112 (InZn3)", "note": "Its form is of a sort that usually isn't the lowest at this charge.", "r²SCAN": -0.02, "LAK": -0.06, "HSE06": -0.07}, {"member": "cell 5, site 95, O 132 (InGa2)", "note": "Its form is of a sort that usually isn't the lowest at this charge.", "LAK": -0.17, "HSE06": -0.19}, {"member": "cell 5, site 96, O 164 (Zn3)", "note": "Its form is of a sort that usually isn't the lowest at this charge.", "r²SCAN": -0.16, "LAK": -0.2, "HSE06": -0.21}, {"member": "cell 6, site 136, O 109 (In2Zn)", "note": "Its form leaves a lasting rearrangement of the film. Its form is of a sort that usually isn't the lowest at this charge.", "r²SCAN": -0.4, "LAK": -0.42, "HSE06": -0.44}, {"member": "cell 6, site 152, O 140 (In2Zn)", "note": "Its form leaves a lasting rearrangement of the film. Its form is of a sort that usually isn't the lowest at this charge.", "r²SCAN": -0.81, "LAK": -0.83, "HSE06": -0.85}, {"member": "cell 6, site 86, O 81 (InZn2)", "note": "Its form leaves a lasting rearrangement of the film. Its form is of a sort that usually isn't the lowest at this charge.", "r²SCAN": -1.13, "LAK": -1.15, "HSE06": -1.22}, {"member": "cell 6, site 97, O 93 (In3Ga)", "note": "Its form is of a sort that usually isn't the lowest at this charge.", "r²SCAN": -0.34, "LAK": -0.36}]}, {"quantity": "the O 1s shift of a hydroxyl's O at charge −1 (with two electrons trapped on metals), with the hole, in eV", "methods_and_checks": ["Plane-wave PAW DFT in VASP 6.6.1, with the potentials In_d, Ga_d_GW, Zn, O and H, at 450 eV, in a periodic amorphous cell of about 72 metal atoms, made self-consistent at the one k-point (¼, ¼, ¼). Each run begins with a rough one in PBEsol, which in a charged cell gives a BRMIX warning, as it starts from neutral atoms. Every run is a single point at a structure that r²SCAN relaxed in our DFT code, in a cell that a learned potential had quenched. A defect's structure is a minimum from a search about one site. It needn't be the lowest there, nor its charge the stable one. The cell has one defect for about 100 O, and a uniform background cancels any charge. Its O are matched to the perfect film's by the least movement, which also names any vacant site, and a distance from the defect is from the nearest of that site and its H. r²SCAN and LAK are meta-GGAs, and HSE06 is a screened hybrid. A shift is a core electron's binding energy, as XPS sees it, less its element's mean in the perfect cell. An initial-state shift has no hole, and is that of the depth of r²SCAN's 1s level, for the metals too. A shift with the hole comes from the cost in total energy of taking an electron from one atom's O 1s, In 3d, Ga 2p or Zn 2p shell and out of the cell, while the valence electrons relax, without spin, and the atoms and the other core electrons are held. That cost less the 1s level's depth is set against its mean over eight O, or two atoms of that metal, drawn at random from the perfect cell, and the difference is added to the initial-state shift. A defect's cell is aligned with the perfect one on the levels of the half of the atoms that lie furthest from the defect. The atoms described are any hydroxyl's O, the nearest metal to any H on metal and, where electrons are trapped, the nearby metal or pair of metals whose spheres gain most s electrons in r²SCAN. Beside an H, those must also match the metals that hold the electrons in our DFT code. If that leaves no O or no metal, the most changed one is added, which is that within 4 Å whose 1s level the defect moves most, up or down. In, Ga and Zn count as bonded to O within 2.65, 2.35 and 2.5 Å, and to H within 2.45, 2.2 and 2.25, and H to O within 1.3. An initial-state shift can have the wrong sign beside a defect: in our first 450 or so defects, r²SCAN's hole added 0.4 to 1.0 eV at a hydroxyl, and took 0.3 to 1.0 eV from a metal with trapped electrons, 0.2 ± 0.1 from a hydride's metal and 0.1 ± 0.2 from an O beside a vacancy. Beside a charged defect that was alone, with no free carriers, the shifts would be roughly 0.2 eV higher for each positive charge and lower for each negative one, which can be 100% of them, and that isn't added. The few drawn atoms leave the zero of the shifts with a hole unsure by about 0.04 eV, or 8% of a shift of 0.5 eV. In five defects' cells, a cutoff of 600 eV or four k-points moved r²SCAN's shifts by at most 0.01 eV, or 2% of their mean size. Between gases, such shifts were within about 5% of those of PySCF with all electrons, though each metal had only two or three gases. No larger cell was tried, and no second code has repeated a film. Against hydroxyls' measured O 1s shifts in eight crystalline hydroxides and oxyhydroxides, r²SCAN's were 14% (0.16 eV) off on average, mostly too small, which passes our bar of 25%. LAK's and HSE06's were 12% off. In amorphous InGaZnO₄, ZnGa₂O₄ and ZnAl₂O₄, seven separations of O 1s from a metal's line, less the same in that metal's own oxide, were 92% (0.23 eV) off in r²SCAN, which misses that bar, though the sources themselves scatter by 0.1 to 0.3 eV. The shifts of metal–metal bonds in GaSe and InSe had the right sign and were 33% too small, but are too few for a test. No shift at a vacancy or a hydride was checked."], "members": [{"member": "cell 1, site 120, O 164 (GaZn2)", "note": "Its form is shallow in r²SCAN, and may ionise in a larger cell. Its form is of a sort that in HSE06 is almost never as stable as charge +1, except in Ga-rich films with no In.", "r²SCAN": 1.89, "LAK": 2.0, "HSE06": 1.9}, {"note": "Its form is of a sort that in HSE06 is almost never as stable as charge +1, except in Ga-rich films with no In.", "r²SCAN": 1.86, "LAK": 1.99, "HSE06": 1.88}, {"member": "cell 1, site 167, O 107 (InGaZn)", "note": "Its form is shallow in r²SCAN, and may ionise in a larger cell. Its form leaves a lasting rearrangement of the film. Its form is of a sort that in HSE06 is almost never as stable as charge +1, except in Ga-rich films with no In.", "r²SCAN": 1.15, "LAK": 1.21, "HSE06": 1.13}, {"member": "cell 1, site 87, O 84 (In2)", "note": "Its form is shallow in r²SCAN, and may ionise in a larger cell. Its form leaves a lasting rearrangement of the film. Its form is of a sort that in HSE06 is almost never as stable as charge +1, except in Ga-rich films with no In.", "r²SCAN": 0.59, "LAK": 0.75, "HSE06": 0.59}, {"member": "cell 2, site 107, O 110 (In3)", "note": "Its form is shallow in r²SCAN, and may ionise in a larger cell. Its form is of a sort that in HSE06 is almost never as stable as charge +1, except in Ga-rich films with no In.", "r²SCAN": 1.03, "LAK": 1.15, "HSE06": 1.03}, {"member": "cell 2, site 113, O 109 (In2)", "note": "Its form is of a sort that in HSE06 is almost never as stable as charge +1, except in Ga-rich films with no In.", "r²SCAN": 1.12, "LAK": 1.27, "HSE06": 1.14}, {"member": "cell 2, site 73, O 167 (InZn2)", "note": "Its form is shallow in r²SCAN, and may ionise in a larger cell. Its form leaves a lasting rearrangement of the film. Its form is of a sort that in HSE06 is almost never as stable as charge +1, except in Ga-rich films with no In.", "r²SCAN": 0.9, "HSE06": 0.8}, {"member": "cell 2, site 78, O 153 (In2Zn)", "note": "Its form is shallow in r²SCAN, and may ionise in a larger cell. Its form leaves a lasting rearrangement of the film. Its form is of a sort that in HSE06 is almost never as stable as charge +1, except in Ga-rich films with no In.", "r²SCAN": 1.25, "LAK": 1.37, "HSE06": 1.24}, {"note": "Its form is shallow in r²SCAN, and may ionise in a larger cell. Its form leaves a lasting rearrangement of the film. Its form is of a sort that in HSE06 is almost never as stable as charge +1, except in Ga-rich films with no In."}, {"member": "cell 3, site 147, O 155 (In2Zn)", "note": "Its form is shallow in r²SCAN, and may ionise in a larger cell. Its form is of a sort that in HSE06 is almost never as stable as charge +1, except in Ga-rich films with no In.", "r²SCAN": 1.41, "HSE06": 1.41}, {"member": "cell 3, site 149, O 137 (In2)", "note": "Its form is shallow in r²SCAN, and may ionise in a larger cell. Its form is of a sort that in HSE06 is almost never as stable as charge +1, except in Ga-rich films with no In.", "r²SCAN": 1.15, "LAK": 1.32, "HSE06": 1.14}, {"member": "cell 3, site 76, O 88 (InZn2)", "note": "Its form is shallow in r²SCAN, and may ionise in a larger cell. Its form lies over another that a wider search found at its site. Its form is of a sort that in HSE06 is almost never as stable as charge +1, except in Ga-rich films with no In.", "r²SCAN": 1.04, "LAK": 1.12}, {"note": "Its form is shallow in r²SCAN, and may ionise in a larger cell. Its form is of a sort that in HSE06 is almost never as stable as charge +1, except in Ga-rich films with no In."}, {"member": "cell 4, site 132, O 92 (In2Zn)", "note": "Its form is shallow in r²SCAN, and may ionise in a larger cell. Its form is of a sort that in HSE06 is almost never as stable as charge +1, except in Ga-rich films with no In.", "LAK": 0.63, "HSE06": 0.52}, {"member": "cell 4, site 166, O 150 (GaZn)", "note": "Its form leaves a lasting rearrangement of the film. Its form is of a sort that in HSE06 is almost never as stable as charge +1, except in Ga-rich films with no In.", "LAK": 0.62, "HSE06": 0.51}, {"note": "Its form is shallow in r²SCAN, and may ionise in a larger cell. Its form is of a sort that in HSE06 is almost never as stable as charge +1, except in Ga-rich films with no In."}, {"member": "cell 5, site 151, O 161 (Zn3)", "note": "Its form is shallow in r²SCAN, and may ionise in a larger cell. Its form is of a sort that in HSE06 is almost never as stable as charge +1, except in Ga-rich films with no In.", "r²SCAN": 1.04, "LAK": 1.12, "HSE06": 0.99}, {"member": "cell 5, site 72, O 125 (In2)", "note": "Its form is shallow in r²SCAN, and may ionise in a larger cell. Its form leaves a lasting rearrangement of the film. Its form is of a sort that in HSE06 is almost never as stable as charge +1, except in Ga-rich films with no In.", "r²SCAN": 0.64, "LAK": 0.75, "HSE06": 0.63}, {"member": "cell 5, site 95, O 79 (In2Zn)", "note": "Its form lies over another that a wider search found at its site. Its form is of a sort that in HSE06 is almost never as stable as charge +1, except in Ga-rich films with no In.", "LAK": 1.14}, {"member": "cell 5, site 96, O 114 (In3)", "note": "Its form is of a sort that in HSE06 is almost never as stable as charge +1, except in Ga-rich films with no In.", "r²SCAN": 0.92, "HSE06": 0.92}, {"member": "cell 6, site 136, O 141 (In2Zn)", "note": "Its form is shallow in r²SCAN, and may ionise in a larger cell. Its form leaves a lasting rearrangement of the film. Its form is of a sort that in HSE06 is almost never as stable as charge +1, except in Ga-rich films with no In.", "r²SCAN": 2.08, "LAK": 2.2, "HSE06": 2.09}, {"member": "cell 6, site 152, O 159 (In3)", "note": "Its form leaves a lasting rearrangement of the film. Its form is of a sort that in HSE06 is almost never as stable as charge +1, except in Ga-rich films with no In.", "r²SCAN": 1.15, "LAK": 1.29, "HSE06": 1.14}, {"member": "cell 6, site 86, O 145 (In2Zn)", "note": "Its form leaves a lasting rearrangement of the film. Its form is of a sort that in HSE06 is almost never as stable as charge +1, except in Ga-rich films with no In.", "r²SCAN": 0.76, "LAK": 0.88, "HSE06": 0.73}, {"member": "cell 6, site 97, O 150 (InGaZn)", "note": "Its form is of a sort that in HSE06 is almost never as stable as charge +1, except in Ga-rich films with no In.", "r²SCAN": 0.69, "LAK": 0.76, "HSE06": 0.68}]}, {"quantity": "the O 1s shift of a hydroxyl's O at charge +1, with the hole, in eV", "methods_and_checks": ["Plane-wave PAW DFT in VASP 6.6.1, with the potentials In_d, Ga_d_GW, Zn, O and H, at 450 eV, in a periodic amorphous cell of about 72 metal atoms, made self-consistent at the one k-point (¼, ¼, ¼). Each run begins with a rough one in PBEsol, which in a charged cell gives a BRMIX warning, as it starts from neutral atoms. Every run is a single point at a structure that r²SCAN relaxed in our DFT code, in a cell that a learned potential had quenched. A defect's structure is a minimum from a search about one site. It needn't be the lowest there, nor its charge the stable one. The cell has one defect for about 100 O, and a uniform background cancels any charge. Its O are matched to the perfect film's by the least movement, which also names any vacant site, and a distance from the defect is from the nearest of that site and its H. r²SCAN and LAK are meta-GGAs, and HSE06 is a screened hybrid. A shift is a core electron's binding energy, as XPS sees it, less its element's mean in the perfect cell. An initial-state shift has no hole, and is that of the depth of r²SCAN's 1s level, for the metals too. A shift with the hole comes from the cost in total energy of taking an electron from one atom's O 1s, In 3d, Ga 2p or Zn 2p shell and out of the cell, while the valence electrons relax, without spin, and the atoms and the other core electrons are held. That cost less the 1s level's depth is set against its mean over eight O, or two atoms of that metal, drawn at random from the perfect cell, and the difference is added to the initial-state shift. A defect's cell is aligned with the perfect one on the levels of the half of the atoms that lie furthest from the defect. The atoms described are any hydroxyl's O, the nearest metal to any H on metal and, where electrons are trapped, the nearby metal or pair of metals whose spheres gain most s electrons in r²SCAN. Beside an H, those must also match the metals that hold the electrons in our DFT code. If that leaves no O or no metal, the most changed one is added, which is that within 4 Å whose 1s level the defect moves most, up or down. In, Ga and Zn count as bonded to O within 2.65, 2.35 and 2.5 Å, and to H within 2.45, 2.2 and 2.25, and H to O within 1.3. An initial-state shift can have the wrong sign beside a defect: in our first 450 or so defects, r²SCAN's hole added 0.4 to 1.0 eV at a hydroxyl, and took 0.3 to 1.0 eV from a metal with trapped electrons, 0.2 ± 0.1 from a hydride's metal and 0.1 ± 0.2 from an O beside a vacancy. Beside a charged defect that was alone, with no free carriers, the shifts would be roughly 0.2 eV higher for each positive charge and lower for each negative one, which can be 100% of them, and that isn't added. The few drawn atoms leave the zero of the shifts with a hole unsure by about 0.04 eV, or 8% of a shift of 0.5 eV. In five defects' cells, a cutoff of 600 eV or four k-points moved r²SCAN's shifts by at most 0.01 eV, or 2% of their mean size. Between gases, such shifts were within about 5% of those of PySCF with all electrons, though each metal had only two or three gases. No larger cell was tried, and no second code has repeated a film. Against hydroxyls' measured O 1s shifts in eight crystalline hydroxides and oxyhydroxides, r²SCAN's were 14% (0.16 eV) off on average, mostly too small, which passes our bar of 25%. LAK's and HSE06's were 12% off. In amorphous InGaZnO₄, ZnGa₂O₄ and ZnAl₂O₄, seven separations of O 1s from a metal's line, less the same in that metal's own oxide, were 92% (0.23 eV) off in r²SCAN, which misses that bar, though the sources themselves scatter by 0.1 to 0.3 eV. The shifts of metal–metal bonds in GaSe and InSe had the right sign and were 33% too small, but are too few for a test. No shift at a vacancy or a hydride was checked."], "members": [{"member": "cell 1, site 120, O 79 (Zn3)", "note": "Its form lies over another that a wider search found at its site.", "r²SCAN": 1.4, "HSE06": 1.41}, {"note": "Its form leaves a lasting rearrangement of the film. Its form relaxes to another structure in HSE06."}, {"member": "cell 1, site 167, O 111 (In3)", "r²SCAN": 1.94, "LAK": 2.13, "HSE06": 1.98}, {"member": "cell 1, site 87, O 84 (InGa)", "LAK": 1.66}, {"member": "cell 2, site 107, O 99 (InZn)", "note": "Its form leaves a lasting rearrangement of the film.", "r²SCAN": 0.64, "LAK": 0.76, "HSE06": 0.62}, {"member": "cell 2, site 113, O 109 (In3)", "r²SCAN": 1.43, "LAK": 1.57, "HSE06": 1.46}, {"member": "cell 2, site 73, O 88 (In2)", "note": "Its form lies over another that a wider search found at its site.", "LAK": 1.65}, {"member": "cell 2, site 78, O 100 (In2Zn)", "r²SCAN": 1.29, "HSE06": 1.31}, {"HSE06": 0.8}, {"member": "cell 3, site 147, O 132 (Zn2)", "note": "Its form leaves a lasting rearrangement of the film.", "LAK": 1.07, "HSE06": 0.93}, {"member": "cell 3, site 149, O 166 (In2Zn)", "note": "Its form leaves a lasting rearrangement of the film. Its form relaxes to another structure in HSE06.", "r²SCAN": 0.95, "LAK": 1.06, "HSE06": 0.95}, {"member": "cell 3, site 76, O 88 (InZn2)", "r²SCAN": 1.54, "LAK": 1.63, "HSE06": 1.58}, {"r²SCAN": 1.59, "LAK": 1.75, "HSE06": 1.61}, {"member": "cell 4, site 132, O 153 (InZn2)", "r²SCAN": 1.53, "LAK": 1.71, "HSE06": 1.54}, {"member": "cell 4, site 166, O 74 (InZn2)", "r²SCAN": 1.58, "LAK": 1.69, "HSE06": 1.61}, {"r²SCAN": 1.75, "LAK": 1.93, "HSE06": 1.76}, {"member": "cell 5, site 151, O 151 (In2Zn)", "r²SCAN": 1.84, "LAK": 1.97, "HSE06": 1.9}, {"member": "cell 5, site 72, O 84 (In3)", "r²SCAN": 1.14, "LAK": 1.3, "HSE06": 1.16}, {"member": "cell 5, site 95, O 115 (In2Ga)", "r²SCAN": 0.95, "LAK": 1.07, "HSE06": 0.95}, {"member": "cell 5, site 96, O 167 (In2Zn)", "r²SCAN": 1.19, "LAK": 1.32, "HSE06": 1.2}, {"member": "cell 6, site 136, O 141 (In2Zn)", "r²SCAN": 1.86, "LAK": 1.99, "HSE06": 1.9}, {"member": "cell 6, site 152, O 135 (In3)", "r²SCAN": 1.8, "LAK": 1.97, "HSE06": 1.84}, {"LAK": 1.59}, {"member": "cell 6, site 97, O 97 (InZn)", "note": "Its form leaves a lasting rearrangement of the film. Its form lies over another that a wider search found at its site.", "r²SCAN": 1.31, "LAK": 1.42, "HSE06": 1.31}]}, {"quantity": "the Zn 2p shift of the most changed metal within 4 Å at charge +1, with the hole, in eV", "methods_and_checks": ["Plane-wave PAW DFT in VASP 6.6.1, with the potentials In_d, Ga_d_GW, Zn, O and H, at 450 eV, in a periodic amorphous cell of about 72 metal atoms, made self-consistent at the one k-point (¼, ¼, ¼). Each run begins with a rough one in PBEsol, which in a charged cell gives a BRMIX warning, as it starts from neutral atoms. Every run is a single point at a structure that r²SCAN relaxed in our DFT code, in a cell that a learned potential had quenched. A defect's structure is a minimum from a search about one site. It needn't be the lowest there, nor its charge the stable one. The cell has one defect for about 100 O, and a uniform background cancels any charge. Its O are matched to the perfect film's by the least movement, which also names any vacant site, and a distance from the defect is from the nearest of that site and its H. r²SCAN and LAK are meta-GGAs, and HSE06 is a screened hybrid. A shift is a core electron's binding energy, as XPS sees it, less its element's mean in the perfect cell. An initial-state shift has no hole, and is that of the depth of r²SCAN's 1s level, for the metals too. A shift with the hole comes from the cost in total energy of taking an electron from one atom's O 1s, In 3d, Ga 2p or Zn 2p shell and out of the cell, while the valence electrons relax, without spin, and the atoms and the other core electrons are held. That cost less the 1s level's depth is set against its mean over eight O, or two atoms of that metal, drawn at random from the perfect cell, and the difference is added to the initial-state shift. A defect's cell is aligned with the perfect one on the levels of the half of the atoms that lie furthest from the defect. The atoms described are any hydroxyl's O, the nearest metal to any H on metal and, where electrons are trapped, the nearby metal or pair of metals whose spheres gain most s electrons in r²SCAN. Beside an H, those must also match the metals that hold the electrons in our DFT code. If that leaves no O or no metal, the most changed one is added, which is that within 4 Å whose 1s level the defect moves most, up or down. In, Ga and Zn count as bonded to O within 2.65, 2.35 and 2.5 Å, and to H within 2.45, 2.2 and 2.25, and H to O within 1.3. An initial-state shift can have the wrong sign beside a defect: in our first 450 or so defects, r²SCAN's hole added 0.4 to 1.0 eV at a hydroxyl, and took 0.3 to 1.0 eV from a metal with trapped electrons, 0.2 ± 0.1 from a hydride's metal and 0.1 ± 0.2 from an O beside a vacancy. Beside a charged defect that was alone, with no free carriers, the shifts would be roughly 0.2 eV higher for each positive charge and lower for each negative one, which can be 100% of them, and that isn't added. The few drawn atoms leave the zero of the shifts with a hole unsure by about 0.04 eV, or 8% of a shift of 0.5 eV. In five defects' cells, a cutoff of 600 eV or four k-points moved r²SCAN's shifts by at most 0.01 eV, or 2% of their mean size. Between gases, such shifts were within about 5% of those of PySCF with all electrons, though each metal had only two or three gases. No larger cell was tried, and no second code has repeated a film. Against hydroxyls' measured O 1s shifts in eight crystalline hydroxides and oxyhydroxides, r²SCAN's were 14% (0.16 eV) off on average, mostly too small, which passes our bar of 25%. LAK's and HSE06's were 12% off. In amorphous InGaZnO₄, ZnGa₂O₄ and ZnAl₂O₄, seven separations of O 1s from a metal's line, less the same in that metal's own oxide, were 92% (0.23 eV) off in r²SCAN, which misses that bar, though the sources themselves scatter by 0.1 to 0.3 eV. The shifts of metal–metal bonds in GaSe and InSe had the right sign and were 33% too small, but are too few for a test. No shift at a vacancy or a hydride was checked."], "members": [{"member": "cell 1, site 120, Zn 64 (4 O)", "note": "Its form lies over another that a wider search found at its site.", "r²SCAN": 0.08, "LAK": 0.11, "HSE06": 0.08}, {"member": "cell 1, site 167, Zn 55 (4 O)", "r²SCAN": 0.43, "LAK": 0.44, "HSE06": 0.43}, {"member": "cell 2, site 107, Zn 51 (5 O)", "note": "Its form leaves a lasting rearrangement of the film.", "r²SCAN": 0.42, "HSE06": 0.43}, {"member": "cell 2, site 78, Zn 54 (4 O)", "r²SCAN": 0.03, "LAK": 0.01, "HSE06": 0.04}, {"member": "cell 3, site 147, Zn 53 (4 O)", "note": "Its form leaves a lasting rearrangement of the film.", "r²SCAN": 0.19, "LAK": 0.22, "HSE06": 0.25}, {"member": "cell 3, site 76, Zn 51 (4 O)", "r²SCAN": 0.44, "HSE06": 0.5}, {"r²SCAN": 0.71, "LAK": 0.77, "HSE06": 0.75}, {"member": "cell 4, site 166, Zn 62 (4 O)", "r²SCAN": 0.41, "LAK": 0.41, "HSE06": 0.43}, {"member": "cell 4, site 80, Zn 66 (5 O)", "r²SCAN": -0.01, "LAK": 0.05, "HSE06": -0.03}, {"member": "cell 5, site 96, Zn 61 (4 O)", "r²SCAN": 0.3, "LAK": 0.3, "HSE06": 0.28}, {"member": "cell 6, site 97, Zn 52 (4 O)", "note": "Its form leaves a lasting rearrangement of the film. Its form lies over another that a wider search found at its site.", "r²SCAN": 0.24, "LAK": 0.29, "HSE06": 0.25}]}, {"quantity": "the In 3d shift of the most changed metal within 4 Å at charge +1, with the hole, in eV", "methods_and_checks": ["Plane-wave PAW DFT in VASP 6.6.1, with the potentials In_d, Ga_d_GW, Zn, O and H, at 450 eV, in a periodic amorphous cell of about 72 metal atoms, made self-consistent at the one k-point (¼, ¼, ¼). Each run begins with a rough one in PBEsol, which in a charged cell gives a BRMIX warning, as it starts from neutral atoms. Every run is a single point at a structure that r²SCAN relaxed in our DFT code, in a cell that a learned potential had quenched. A defect's structure is a minimum from a search about one site. It needn't be the lowest there, nor its charge the stable one. The cell has one defect for about 100 O, and a uniform background cancels any charge. Its O are matched to the perfect film's by the least movement, which also names any vacant site, and a distance from the defect is from the nearest of that site and its H. r²SCAN and LAK are meta-GGAs, and HSE06 is a screened hybrid. A shift is a core electron's binding energy, as XPS sees it, less its element's mean in the perfect cell. An initial-state shift has no hole, and is that of the depth of r²SCAN's 1s level, for the metals too. A shift with the hole comes from the cost in total energy of taking an electron from one atom's O 1s, In 3d, Ga 2p or Zn 2p shell and out of the cell, while the valence electrons relax, without spin, and the atoms and the other core electrons are held. That cost less the 1s level's depth is set against its mean over eight O, or two atoms of that metal, drawn at random from the perfect cell, and the difference is added to the initial-state shift. A defect's cell is aligned with the perfect one on the levels of the half of the atoms that lie furthest from the defect. The atoms described are any hydroxyl's O, the nearest metal to any H on metal and, where electrons are trapped, the nearby metal or pair of metals whose spheres gain most s electrons in r²SCAN. Beside an H, those must also match the metals that hold the electrons in our DFT code. If that leaves no O or no metal, the most changed one is added, which is that within 4 Å whose 1s level the defect moves most, up or down. In, Ga and Zn count as bonded to O within 2.65, 2.35 and 2.5 Å, and to H within 2.45, 2.2 and 2.25, and H to O within 1.3. An initial-state shift can have the wrong sign beside a defect: in our first 450 or so defects, r²SCAN's hole added 0.4 to 1.0 eV at a hydroxyl, and took 0.3 to 1.0 eV from a metal with trapped electrons, 0.2 ± 0.1 from a hydride's metal and 0.1 ± 0.2 from an O beside a vacancy. Beside a charged defect that was alone, with no free carriers, the shifts would be roughly 0.2 eV higher for each positive charge and lower for each negative one, which can be 100% of them, and that isn't added. The few drawn atoms leave the zero of the shifts with a hole unsure by about 0.04 eV, or 8% of a shift of 0.5 eV. In five defects' cells, a cutoff of 600 eV or four k-points moved r²SCAN's shifts by at most 0.01 eV, or 2% of their mean size. Between gases, such shifts were within about 5% of those of PySCF with all electrons, though each metal had only two or three gases. No larger cell was tried, and no second code has repeated a film. Against hydroxyls' measured O 1s shifts in eight crystalline hydroxides and oxyhydroxides, r²SCAN's were 14% (0.16 eV) off on average, mostly too small, which passes our bar of 25%. LAK's and HSE06's were 12% off. In amorphous InGaZnO₄, ZnGa₂O₄ and ZnAl₂O₄, seven separations of O 1s from a metal's line, less the same in that metal's own oxide, were 92% (0.23 eV) off in r²SCAN, which misses that bar, though the sources themselves scatter by 0.1 to 0.3 eV. The shifts of metal–metal bonds in GaSe and InSe had the right sign and were 33% too small, but are too few for a test. No shift at a vacancy or a hydride was checked."], "members": [{"note": "Its form leaves a lasting rearrangement of the film. Its form relaxes to another structure in HSE06."}, {"member": "cell 1, site 87, In 23 (6 O)", "r²SCAN": -0.42, "LAK": -0.43, "HSE06": -0.43}, {"member": "cell 2, site 113, In 16 (6 O)", "r²SCAN": 0.26, "LAK": 0.27, "HSE06": 0.28}, {"member": "cell 3, site 149, In 8 (5 O)", "note": "Its form leaves a lasting rearrangement of the film. Its form relaxes to another structure in HSE06.", "r²SCAN": -0.15, "LAK": -0.15, "HSE06": -0.13}, {"member": "cell 4, site 132, In 9 (4 O)", "r²SCAN": 0.37, "LAK": 0.37, "HSE06": 0.4}, {"member": "cell 5, site 151, In 24 (5 O)", "r²SCAN": 0.38, "LAK": 0.39, "HSE06": 0.42}, {"member": "cell 5, site 72, In 26 (5 O)", "r²SCAN": -0.23, "LAK": -0.24, "HSE06": -0.24}, {"member": "cell 5, site 95, In 10 (6 O)", "r²SCAN": 0.32, "LAK": 0.34, "HSE06": 0.34}, {"member": "cell 6, site 136, In 0 (5 O)", "r²SCAN": 0.39, "LAK": 0.38, "HSE06": 0.42}, {"member": "cell 6, site 152, In 24 (5 O)", "r²SCAN": 0.29, "LAK": 0.25}]}, {"quantity": "the Zn 2p shift of the nearest metal to an H on metal at charge −1, with the hole, in eV", "methods_and_checks": ["Plane-wave PAW DFT in VASP 6.6.1, with the potentials In_d, Ga_d_GW, Zn, O and H, at 450 eV, in a periodic amorphous cell of about 72 metal atoms, made self-consistent at the one k-point (¼, ¼, ¼). Each run begins with a rough one in PBEsol, which in a charged cell gives a BRMIX warning, as it starts from neutral atoms. Every run is a single point at a structure that r²SCAN relaxed in our DFT code, in a cell that a learned potential had quenched. A defect's structure is a minimum from a search about one site. It needn't be the lowest there, nor its charge the stable one. The cell has one defect for about 100 O, and a uniform background cancels any charge. Its O are matched to the perfect film's by the least movement, which also names any vacant site, and a distance from the defect is from the nearest of that site and its H. r²SCAN and LAK are meta-GGAs, and HSE06 is a screened hybrid. A shift is a core electron's binding energy, as XPS sees it, less its element's mean in the perfect cell. An initial-state shift has no hole, and is that of the depth of r²SCAN's 1s level, for the metals too. A shift with the hole comes from the cost in total energy of taking an electron from one atom's O 1s, In 3d, Ga 2p or Zn 2p shell and out of the cell, while the valence electrons relax, without spin, and the atoms and the other core electrons are held. That cost less the 1s level's depth is set against its mean over eight O, or two atoms of that metal, drawn at random from the perfect cell, and the difference is added to the initial-state shift. A defect's cell is aligned with the perfect one on the levels of the half of the atoms that lie furthest from the defect. The atoms described are any hydroxyl's O, the nearest metal to any H on metal and, where electrons are trapped, the nearby metal or pair of metals whose spheres gain most s electrons in r²SCAN. Beside an H, those must also match the metals that hold the electrons in our DFT code. If that leaves no O or no metal, the most changed one is added, which is that within 4 Å whose 1s level the defect moves most, up or down. In, Ga and Zn count as bonded to O within 2.65, 2.35 and 2.5 Å, and to H within 2.45, 2.2 and 2.25, and H to O within 1.3. An initial-state shift can have the wrong sign beside a defect: in our first 450 or so defects, r²SCAN's hole added 0.4 to 1.0 eV at a hydroxyl, and took 0.3 to 1.0 eV from a metal with trapped electrons, 0.2 ± 0.1 from a hydride's metal and 0.1 ± 0.2 from an O beside a vacancy. Beside a charged defect that was alone, with no free carriers, the shifts would be roughly 0.2 eV higher for each positive charge and lower for each negative one, which can be 100% of them, and that isn't added. The few drawn atoms leave the zero of the shifts with a hole unsure by about 0.04 eV, or 8% of a shift of 0.5 eV. In five defects' cells, a cutoff of 600 eV or four k-points moved r²SCAN's shifts by at most 0.01 eV, or 2% of their mean size. Between gases, such shifts were within about 5% of those of PySCF with all electrons, though each metal had only two or three gases. No larger cell was tried, and no second code has repeated a film. Against hydroxyls' measured O 1s shifts in eight crystalline hydroxides and oxyhydroxides, r²SCAN's were 14% (0.16 eV) off on average, mostly too small, which passes our bar of 25%. LAK's and HSE06's were 12% off. In amorphous InGaZnO₄, ZnGa₂O₄ and ZnAl₂O₄, seven separations of O 1s from a metal's line, less the same in that metal's own oxide, were 92% (0.23 eV) off in r²SCAN, which misses that bar, though the sources themselves scatter by 0.1 to 0.3 eV. The shifts of metal–metal bonds in GaSe and InSe had the right sign and were 33% too small, but are too few for a test. No shift at a vacancy or a hydride was checked."], "members": [{"note": "Its form is of a sort that usually isn't the lowest at this charge.", "r²SCAN": 0.05, "LAK": 0.04, "HSE06": -0.02}, {"member": "cell 2, site 107, Zn 59 (4 O and 1 H)", "note": "Its form leaves a lasting rearrangement of the film. Its form is of a sort that usually isn't the lowest at this charge.", "r²SCAN": -0.04, "LAK": -0.08, "HSE06": -0.07}, {"member": "cell 2, site 73, Zn 65 (4 O and 1 H)", "note": "Its form is of a sort that usually isn't the lowest at this charge.", "LAK": -0.19, "HSE06": -0.22}, {"member": "cell 3, site 149, Zn 69 (3 O and 1 H)", "note": "Its form leaves a lasting rearrangement of the film. Its form is of a sort that usually isn't the lowest at this charge.", "r²SCAN": 0.15, "LAK": 0.15}, {"note": "Its form is of a sort that usually isn't the lowest at this charge.", "r²SCAN": 0.11, "LAK": 0.1, "HSE06": 0.07}, {"member": "cell 4, site 132, Zn 53 (3 O and 1 H)", "note": "Its form leaves a lasting rearrangement of the film. Its form is of a sort that usually isn't the lowest at this charge.", "r²SCAN": 0.05, "LAK": 0.08, "HSE06": 0.02}, {"member": "cell 5, site 72, Zn 66 (4 O and 1 H)", "note": "Its form is of a sort that usually isn't the lowest at this charge.", "LAK": -0.39, "HSE06": -0.41}, {"member": "cell 6, site 86, Zn 64 (3 O and 1 H)", "note": "Its form leaves a lasting rearrangement of the film. Its form is of a sort that usually isn't the lowest at this charge.", "r²SCAN": 0.11, "LAK": 0.07, "HSE06": 0.08}]}, {"quantity": "the Zn 2p shift of a metal with a share of the trapped electrons at charge −1 (with two electrons trapped on metals), with the hole, in eV", "methods_and_checks": ["Plane-wave PAW DFT in VASP 6.6.1, with the potentials In_d, Ga_d_GW, Zn, O and H, at 450 eV, in a periodic amorphous cell of about 72 metal atoms, made self-consistent at the one k-point (¼, ¼, ¼). Each run begins with a rough one in PBEsol, which in a charged cell gives a BRMIX warning, as it starts from neutral atoms. Every run is a single point at a structure that r²SCAN relaxed in our DFT code, in a cell that a learned potential had quenched. A defect's structure is a minimum from a search about one site. It needn't be the lowest there, nor its charge the stable one. The cell has one defect for about 100 O, and a uniform background cancels any charge. Its O are matched to the perfect film's by the least movement, which also names any vacant site, and a distance from the defect is from the nearest of that site and its H. r²SCAN and LAK are meta-GGAs, and HSE06 is a screened hybrid. A shift is a core electron's binding energy, as XPS sees it, less its element's mean in the perfect cell. An initial-state shift has no hole, and is that of the depth of r²SCAN's 1s level, for the metals too. A shift with the hole comes from the cost in total energy of taking an electron from one atom's O 1s, In 3d, Ga 2p or Zn 2p shell and out of the cell, while the valence electrons relax, without spin, and the atoms and the other core electrons are held. That cost less the 1s level's depth is set against its mean over eight O, or two atoms of that metal, drawn at random from the perfect cell, and the difference is added to the initial-state shift. A defect's cell is aligned with the perfect one on the levels of the half of the atoms that lie furthest from the defect. The atoms described are any hydroxyl's O, the nearest metal to any H on metal and, where electrons are trapped, the nearby metal or pair of metals whose spheres gain most s electrons in r²SCAN. Beside an H, those must also match the metals that hold the electrons in our DFT code. If that leaves no O or no metal, the most changed one is added, which is that within 4 Å whose 1s level the defect moves most, up or down. In, Ga and Zn count as bonded to O within 2.65, 2.35 and 2.5 Å, and to H within 2.45, 2.2 and 2.25, and H to O within 1.3. An initial-state shift can have the wrong sign beside a defect: in our first 450 or so defects, r²SCAN's hole added 0.4 to 1.0 eV at a hydroxyl, and took 0.3 to 1.0 eV from a metal with trapped electrons, 0.2 ± 0.1 from a hydride's metal and 0.1 ± 0.2 from an O beside a vacancy. Beside a charged defect that was alone, with no free carriers, the shifts would be roughly 0.2 eV higher for each positive charge and lower for each negative one, which can be 100% of them, and that isn't added. The few drawn atoms leave the zero of the shifts with a hole unsure by about 0.04 eV, or 8% of a shift of 0.5 eV. In five defects' cells, a cutoff of 600 eV or four k-points moved r²SCAN's shifts by at most 0.01 eV, or 2% of their mean size. Between gases, such shifts were within about 5% of those of PySCF with all electrons, though each metal had only two or three gases. No larger cell was tried, and no second code has repeated a film. Against hydroxyls' measured O 1s shifts in eight crystalline hydroxides and oxyhydroxides, r²SCAN's were 14% (0.16 eV) off on average, mostly too small, which passes our bar of 25%. LAK's and HSE06's were 12% off. In amorphous InGaZnO₄, ZnGa₂O₄ and ZnAl₂O₄, seven separations of O 1s from a metal's line, less the same in that metal's own oxide, were 92% (0.23 eV) off in r²SCAN, which misses that bar, though the sources themselves scatter by 0.1 to 0.3 eV. The shifts of metal–metal bonds in GaSe and InSe had the right sign and were 33% too small, but are too few for a test. No shift at a vacancy or a hydride was checked."], "members": [{"member": "cell 1, site 87, Zn 63 (3 O)", "note": "Its form is shallow in r²SCAN, and may ionise in a larger cell. Its form leaves a lasting rearrangement of the film. Its form is of a sort that in HSE06 is almost never as stable as charge +1, except in Ga-rich films with no In.", "r²SCAN": -0.3, "LAK": -0.4, "HSE06": -0.42}, {"member": "cell 2, site 73, Zn 57 (3 O)", "note": "Its form is shallow in r²SCAN, and may ionise in a larger cell. Its form leaves a lasting rearrangement of the film. Its form is of a sort that in HSE06 is almost never as stable as charge +1, except in Ga-rich films with no In.", "r²SCAN": -0.37, "LAK": -0.48}, {"note": "Its form is shallow in r²SCAN, and may ionise in a larger cell. Its form is of a sort that in HSE06 is almost never as stable as charge +1, except in Ga-rich films with no In.", "r²SCAN": 0.06, "LAK": 0.01, "HSE06": -0.03}, {"member": "cell 4, site 132, Zn 52 (3 O)", "note": "Its form is shallow in r²SCAN, and may ionise in a larger cell. Its form is of a sort that in HSE06 is almost never as stable as charge +1, except in Ga-rich films with no In.", "LAK": -0.23, "HSE06": -0.25}, {"member": "cell 5, site 95, Zn 56 (3 O)", "note": "Its form lies over another that a wider search found at its site. Its form is of a sort that in HSE06 is almost never as stable as charge +1, except in Ga-rich films with no In.", "r²SCAN": 0.36, "LAK": 0.32, "HSE06": 0.3}]}, {"quantity": "the Ga 2p shift of the most changed metal within 4 Å at charge +1, with the hole, in eV", "methods_and_checks": ["Plane-wave PAW DFT in VASP 6.6.1, with the potentials In_d, Ga_d_GW, Zn, O and H, at 450 eV, in a periodic amorphous cell of about 72 metal atoms, made self-consistent at the one k-point (¼, ¼, ¼). Each run begins with a rough one in PBEsol, which in a charged cell gives a BRMIX warning, as it starts from neutral atoms. Every run is a single point at a structure that r²SCAN relaxed in our DFT code, in a cell that a learned potential had quenched. A defect's structure is a minimum from a search about one site. It needn't be the lowest there, nor its charge the stable one. The cell has one defect for about 100 O, and a uniform background cancels any charge. Its O are matched to the perfect film's by the least movement, which also names any vacant site, and a distance from the defect is from the nearest of that site and its H. r²SCAN and LAK are meta-GGAs, and HSE06 is a screened hybrid. A shift is a core electron's binding energy, as XPS sees it, less its element's mean in the perfect cell. An initial-state shift has no hole, and is that of the depth of r²SCAN's 1s level, for the metals too. A shift with the hole comes from the cost in total energy of taking an electron from one atom's O 1s, In 3d, Ga 2p or Zn 2p shell and out of the cell, while the valence electrons relax, without spin, and the atoms and the other core electrons are held. That cost less the 1s level's depth is set against its mean over eight O, or two atoms of that metal, drawn at random from the perfect cell, and the difference is added to the initial-state shift. A defect's cell is aligned with the perfect one on the levels of the half of the atoms that lie furthest from the defect. The atoms described are any hydroxyl's O, the nearest metal to any H on metal and, where electrons are trapped, the nearby metal or pair of metals whose spheres gain most s electrons in r²SCAN. Beside an H, those must also match the metals that hold the electrons in our DFT code. If that leaves no O or no metal, the most changed one is added, which is that within 4 Å whose 1s level the defect moves most, up or down. In, Ga and Zn count as bonded to O within 2.65, 2.35 and 2.5 Å, and to H within 2.45, 2.2 and 2.25, and H to O within 1.3. An initial-state shift can have the wrong sign beside a defect: in our first 450 or so defects, r²SCAN's hole added 0.4 to 1.0 eV at a hydroxyl, and took 0.3 to 1.0 eV from a metal with trapped electrons, 0.2 ± 0.1 from a hydride's metal and 0.1 ± 0.2 from an O beside a vacancy. Beside a charged defect that was alone, with no free carriers, the shifts would be roughly 0.2 eV higher for each positive charge and lower for each negative one, which can be 100% of them, and that isn't added. The few drawn atoms leave the zero of the shifts with a hole unsure by about 0.04 eV, or 8% of a shift of 0.5 eV. In five defects' cells, a cutoff of 600 eV or four k-points moved r²SCAN's shifts by at most 0.01 eV, or 2% of their mean size. Between gases, such shifts were within about 5% of those of PySCF with all electrons, though each metal had only two or three gases. No larger cell was tried, and no second code has repeated a film. Against hydroxyls' measured O 1s shifts in eight crystalline hydroxides and oxyhydroxides, r²SCAN's were 14% (0.16 eV) off on average, mostly too small, which passes our bar of 25%. LAK's and HSE06's were 12% off. In amorphous InGaZnO₄, ZnGa₂O₄ and ZnAl₂O₄, seven separations of O 1s from a metal's line, less the same in that metal's own oxide, were 92% (0.23 eV) off in r²SCAN, which misses that bar, though the sources themselves scatter by 0.1 to 0.3 eV. The shifts of metal–metal bonds in GaSe and InSe had the right sign and were 33% too small, but are too few for a test. No shift at a vacancy or a hydride was checked."], "members": [{"member": "cell 2, site 73, Ga 46 (5 O)", "note": "Its form lies over another that a wider search found at its site.", "LAK": 0.5, "HSE06": 0.48}, {"r²SCAN": 0.09, "LAK": 0.06}, {"member": "cell 6, site 86, Ga 36 (4 O)", "r²SCAN": 0.36, "LAK": 0.37, "HSE06": 0.37}]}, {"quantity": "the Ga 2p shift of the nearest metal to an H on metal at charge −1, with the hole, in eV", "methods_and_checks": ["Plane-wave PAW DFT in VASP 6.6.1, with the potentials In_d, Ga_d_GW, Zn, O and H, at 450 eV, in a periodic amorphous cell of about 72 metal atoms, made self-consistent at the one k-point (¼, ¼, ¼). Each run begins with a rough one in PBEsol, which in a charged cell gives a BRMIX warning, as it starts from neutral atoms. Every run is a single point at a structure that r²SCAN relaxed in our DFT code, in a cell that a learned potential had quenched. A defect's structure is a minimum from a search about one site. It needn't be the lowest there, nor its charge the stable one. The cell has one defect for about 100 O, and a uniform background cancels any charge. Its O are matched to the perfect film's by the least movement, which also names any vacant site, and a distance from the defect is from the nearest of that site and its H. r²SCAN and LAK are meta-GGAs, and HSE06 is a screened hybrid. A shift is a core electron's binding energy, as XPS sees it, less its element's mean in the perfect cell. An initial-state shift has no hole, and is that of the depth of r²SCAN's 1s level, for the metals too. A shift with the hole comes from the cost in total energy of taking an electron from one atom's O 1s, In 3d, Ga 2p or Zn 2p shell and out of the cell, while the valence electrons relax, without spin, and the atoms and the other core electrons are held. That cost less the 1s level's depth is set against its mean over eight O, or two atoms of that metal, drawn at random from the perfect cell, and the difference is added to the initial-state shift. A defect's cell is aligned with the perfect one on the levels of the half of the atoms that lie furthest from the defect. The atoms described are any hydroxyl's O, the nearest metal to any H on metal and, where electrons are trapped, the nearby metal or pair of metals whose spheres gain most s electrons in r²SCAN. Beside an H, those must also match the metals that hold the electrons in our DFT code. If that leaves no O or no metal, the most changed one is added, which is that within 4 Å whose 1s level the defect moves most, up or down. In, Ga and Zn count as bonded to O within 2.65, 2.35 and 2.5 Å, and to H within 2.45, 2.2 and 2.25, and H to O within 1.3. An initial-state shift can have the wrong sign beside a defect: in our first 450 or so defects, r²SCAN's hole added 0.4 to 1.0 eV at a hydroxyl, and took 0.3 to 1.0 eV from a metal with trapped electrons, 0.2 ± 0.1 from a hydride's metal and 0.1 ± 0.2 from an O beside a vacancy. Beside a charged defect that was alone, with no free carriers, the shifts would be roughly 0.2 eV higher for each positive charge and lower for each negative one, which can be 100% of them, and that isn't added. The few drawn atoms leave the zero of the shifts with a hole unsure by about 0.04 eV, or 8% of a shift of 0.5 eV. In five defects' cells, a cutoff of 600 eV or four k-points moved r²SCAN's shifts by at most 0.01 eV, or 2% of their mean size. Between gases, such shifts were within about 5% of those of PySCF with all electrons, though each metal had only two or three gases. No larger cell was tried, and no second code has repeated a film. Against hydroxyls' measured O 1s shifts in eight crystalline hydroxides and oxyhydroxides, r²SCAN's were 14% (0.16 eV) off on average, mostly too small, which passes our bar of 25%. LAK's and HSE06's were 12% off. In amorphous InGaZnO₄, ZnGa₂O₄ and ZnAl₂O₄, seven separations of O 1s from a metal's line, less the same in that metal's own oxide, were 92% (0.23 eV) off in r²SCAN, which misses that bar, though the sources themselves scatter by 0.1 to 0.3 eV. The shifts of metal–metal bonds in GaSe and InSe had the right sign and were 33% too small, but are too few for a test. No shift at a vacancy or a hydride was checked."], "members": [{"member": "cell 2, site 78, Ga 45 (4 O and 1 H)", "note": "Its form is of a sort that usually isn't the lowest at this charge.", "r²SCAN": 0.06, "LAK": 0.07, "HSE06": 0.07}, {"member": "cell 5, site 96, Ga 45 (3 O and 1 H)", "note": "Its form is of a sort that usually isn't the lowest at this charge.", "r²SCAN": -0.25, "LAK": -0.26, "HSE06": -0.27}], "agreement": {"margin": 0.05, "all methods": {"on_each_member's_sign": {"agree": 2, "disagree": 0}, "on_each_pair's_order": {"agree": 1, "disagree": 0}}, "LAK against r²SCAN": {"on_each_member's_sign": {"agree": 2, "disagree": 0}, "on_each_pair's_order": {"agree": 1, "disagree": 0}, "mean_difference": 0.0, "mean_absolute_difference_as_percent_of_the_mean_size": 6.5, "mean_absolute_difference_in_changes_between_members_as_percent_of_their_mean_size": 6.5}, "HSE06 against r²SCAN": {"on_each_member's_sign": {"agree": 2, "disagree": 0}, "on_each_pair's_order": {"agree": 1, "disagree": 0}, "mean_difference": -0.005, "mean_absolute_difference_as_percent_of_the_mean_size": 9.7, "mean_absolute_difference_in_changes_between_members_as_percent_of_their_mean_size": 9.7}}}, {"quantity": "the Ga 2p shift of a metal with a share of the trapped electrons at charge −1 (with two electrons trapped on metals), with the hole, in eV", "methods_and_checks": ["Plane-wave PAW DFT in VASP 6.6.1, with the potentials In_d, Ga_d_GW, Zn, O and H, at 450 eV, in a periodic amorphous cell of about 72 metal atoms, made self-consistent at the one k-point (¼, ¼, ¼). Each run begins with a rough one in PBEsol, which in a charged cell gives a BRMIX warning, as it starts from neutral atoms. Every run is a single point at a structure that r²SCAN relaxed in our DFT code, in a cell that a learned potential had quenched. A defect's structure is a minimum from a search about one site. It needn't be the lowest there, nor its charge the stable one. The cell has one defect for about 100 O, and a uniform background cancels any charge. Its O are matched to the perfect film's by the least movement, which also names any vacant site, and a distance from the defect is from the nearest of that site and its H. r²SCAN and LAK are meta-GGAs, and HSE06 is a screened hybrid. A shift is a core electron's binding energy, as XPS sees it, less its element's mean in the perfect cell. An initial-state shift has no hole, and is that of the depth of r²SCAN's 1s level, for the metals too. A shift with the hole comes from the cost in total energy of taking an electron from one atom's O 1s, In 3d, Ga 2p or Zn 2p shell and out of the cell, while the valence electrons relax, without spin, and the atoms and the other core electrons are held. That cost less the 1s level's depth is set against its mean over eight O, or two atoms of that metal, drawn at random from the perfect cell, and the difference is added to the initial-state shift. A defect's cell is aligned with the perfect one on the levels of the half of the atoms that lie furthest from the defect. The atoms described are any hydroxyl's O, the nearest metal to any H on metal and, where electrons are trapped, the nearby metal or pair of metals whose spheres gain most s electrons in r²SCAN. Beside an H, those must also match the metals that hold the electrons in our DFT code. If that leaves no O or no metal, the most changed one is added, which is that within 4 Å whose 1s level the defect moves most, up or down. In, Ga and Zn count as bonded to O within 2.65, 2.35 and 2.5 Å, and to H within 2.45, 2.2 and 2.25, and H to O within 1.3. An initial-state shift can have the wrong sign beside a defect: in our first 450 or so defects, r²SCAN's hole added 0.4 to 1.0 eV at a hydroxyl, and took 0.3 to 1.0 eV from a metal with trapped electrons, 0.2 ± 0.1 from a hydride's metal and 0.1 ± 0.2 from an O beside a vacancy. Beside a charged defect that was alone, with no free carriers, the shifts would be roughly 0.2 eV higher for each positive charge and lower for each negative one, which can be 100% of them, and that isn't added. The few drawn atoms leave the zero of the shifts with a hole unsure by about 0.04 eV, or 8% of a shift of 0.5 eV. In five defects' cells, a cutoff of 600 eV or four k-points moved r²SCAN's shifts by at most 0.01 eV, or 2% of their mean size. Between gases, such shifts were within about 5% of those of PySCF with all electrons, though each metal had only two or three gases. No larger cell was tried, and no second code has repeated a film. Against hydroxyls' measured O 1s shifts in eight crystalline hydroxides and oxyhydroxides, r²SCAN's were 14% (0.16 eV) off on average, mostly too small, which passes our bar of 25%. LAK's and HSE06's were 12% off. In amorphous InGaZnO₄, ZnGa₂O₄ and ZnAl₂O₄, seven separations of O 1s from a metal's line, less the same in that metal's own oxide, were 92% (0.23 eV) off in r²SCAN, which misses that bar, though the sources themselves scatter by 0.1 to 0.3 eV. The shifts of metal–metal bonds in GaSe and InSe had the right sign and were 33% too small, but are too few for a test. No shift at a vacancy or a hydride was checked."], "members": [{"member": "cell 5, site 95, Ga 45 (3 O)", "note": "Its form lies over another that a wider search found at its site. Its form is of a sort that in HSE06 is almost never as stable as charge +1, except in Ga-rich films with no In.", "r²SCAN": -0.45, "HSE06": -0.48}, {"member": "cell 5, site 96, Ga 45 (3 O)", "note": "Its form is of a sort that in HSE06 is almost never as stable as charge +1, except in Ga-rich films with no In.", "LAK": -0.66, "HSE06": -0.58}, {"member": "cell 6, site 86, Ga 47 (3 O)", "note": "Its form leaves a lasting rearrangement of the film. Its form is of a sort that in HSE06 is almost never as stable as charge +1, except in Ga-rich films with no In.", "r²SCAN": -0.25, "LAK": -0.26, "HSE06": -0.28}, {"member": "cell 6, site 97, Ga 35 (3 O)", "note": "Its form is of a sort that in HSE06 is almost never as stable as charge +1, except in Ga-rich films with no In.", "r²SCAN": -0.15, "LAK": -0.16, "HSE06": -0.17}]}]}